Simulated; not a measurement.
{"material": "Hf in W at 900 K", "family": "solutes at the grain boundaries of liners, plugs and other chip metals", "design": {"metal": "W", "solute": "Hf", "kelvin": 900}, "subject": "A solute's segregation to high-angle grain boundaries of a metal", "method": "The DFT code: r²SCAN with PAW at 420 eV and Gaussian smearing of 0.2 eV, extrapolated to none, with spin where the host is Co, and a starting spin on solutes that may keep one. One solute lies in a crystal of 96 to 128 atoms, or at one of three high-angle boundaries in a periodic bicrystal of 80 to 112. The learned potential PET-OMat (or PET-MAD, for Ti, and for O and F in Co, Mo and W) picks up to four sites at each, and DFT relaxes them. The boundaries' widths, the harmonic vibrations and the thermal expansion come from such a potential. White and Coghlan's isotherm combines the sites. Each energy is corrected, from DFT's stress, for the strain that the cell would release if the grain could swell or the boundary widen. The boundary's stiffness is the potential's.", "check_against_measurements": {"summary": "No usable free energy of one solute was found measured in any of these metals, so the checks are on others. On fourteen pairs in Cu, Ni, Al, Pt and Nb, the change between two solutes was 0.28 eV off, against 0.46 for predicting no change, and on ten in Fe it was 0.55 against 0.35, mostly since P and S were 1.1 and 0.7 eV too strong, with nearly every large change in the right direction. The measured values were about 0.6 of ours, so the error grows with the strength. Four pairs in hcp metals were checked, which is too few for a verdict. Ca and Y in Mg (−0.37 and −0.25 eV) were near the −0.32 and −0.27 that we derived from single boundaries' profiles (Mouhib 2024, whose own value from the peak is about −0.16, and Robson 2016). Co and Cr in Zr were too strong by 1.2 and 0.5 eV, against tracer diffusion's −0.07 and 0 (Corvalán Moya 2007), and the cause is unchecked. In an as-grown Ru film, which needn't be at equilibrium, one impurity that segregates in our calculation wasn't enriched at the boundaries (Wang and co-workers). Nothing checks the deepest site or the added volume, and the clean boundaries' energies, which the reports print, failed a check against hot metals, by threefold in W and Mo.", "properties": {"free energy of segregation to the boundaries": {"bar": "unchecked", "least_change_taken_as_resolved": "0.7 eV"}}, "failed": {"a clean boundary's energy": "an error in a change of 0.60 in the logarithm, against a bar of 0.30 and 0.50 for predicting no change"}}, "limits": "Three ordered boundaries stand for a polycrystal's. The sites fill independently, so solutes neither attract nor repel one another, beyond their own images 5 to 10 Å away. Whether the solute would dissolve or precipitate isn't tested. A site is set aside if the boundary rebuilds around it and stays so without the solute. In the small cell one grain can slide about 1 Å towards a solute. Such sites are kept, and their number is rough. A solute with no preference comes out near −0.05 eV, since the sites that are counted can make several monolayers. The boundaries in Ti, hcp Co and Au include twins or other boundaries of low energy, since some that are more general rebuild in the potential. r²SCAN in the DFT code gives hcp Co a fault of −75 mJ/m², against a measured 27 (Korner 1983), and magnetises Pd, which is held nonmagnetic here. The causes are unchecked. A solute with spin starts from one state in each cell, and no lower one is sought. In test cells of non-magnetic metals, of which only Cu's had a grain boundary, other starts lowered none by more than 0.13 eV, except Co in Au (0.7 eV). At the twist boundaries of Ti and hcp Co, the k-mesh lacks some of the cell's symmetry along its long axis, which the DFT code may warn of. The effect wasn't measured.", "values": [{"property": "volume that one dissolved atom adds", "value": 3.582, "unit": "Å³"}, {"property": "free energy of segregation to the boundaries", "value": -0.637, "unit": "eV"}, {"property": "segregation energy at the deepest site that was calculated", "value": -0.766, "unit": "eV"}], "free_energy_of_segregation_eV_by_kelvin": {"400": -0.619, "500": -0.621, "600": -0.624, "700": -0.628, "800": -0.632, "900": -0.637}, "report": "W is bcc here, with a = 3.169 Å and a bulk modulus of 320 GPa.\nIn the grain, Hf (in place of one W, 14 neighbours at 2.79–3.17 Å and the next at 4.49) changes the volume by +3.58 Å³, or +23% of one W atom's. The learned potential PET-OMat relaxed that cell, and r²SCAN relaxed it further.\nThe energy to move one Hf from the grain to each site, without vibrations, so that a negative one attracts it. The learned potential PET-OMat picked and first relaxed these sites, and r²SCAN in the DFT code relaxed them further wherever its forces asked for that. A site's number names a place in that clean boundary, and is the same for every solute in this metal. Its count can take in other sites that are nearly alike.\n  Σ3(111) tilt, clean 2.58 J/m² at 0 K:\n    -0.77 eV, counted as 5.7 sites/nm² (in place of one W, 0.0 Å from site 3, 14 neighbours at 2.92–3.29 Å and the next at 4.48)\n    -0.40 eV, counted as 11.5 sites/nm² (in place of one W, 0.3 Å from site 2, 13 neighbours at 2.75–3.35 Å and the next at 3.72)\n  Σ5(310) tilt, clean 2.38 J/m² at 0 K:\n    -0.47 eV, counted as 6.3 sites/nm² (in place of one W, 0.1 Å from site 2, 14 neighbours at 2.74–3.38 Å and the next at 4.19)\n    -0.05 eV, counted as 12.6 sites/nm² (in place of one W, 0.1 Å from site 1, with like sites only 2.57 Å apart, 13 neighbours at 2.61–3.36 Å and the next at 3.86)\n    +0.11 eV, counted as 12.6 sites/nm² (in place of one W, 0.1 Å from site 3, 13 neighbours at 2.74–3.24 Å and the next at 3.94)\n  Σ5(210) tilt, clean 2.93 J/m² at 0 K:\n    -0.67 eV, counted as 4.5 sites/nm² (in place of one W, 0.2 Å from site 7, 14 neighbours at 2.79–3.36 Å and the next at 4.01)\n    -0.58 eV, counted as 4.5 sites/nm² (in place of one W, 0.2 Å from site 1, 12 neighbours at 2.60–3.36 Å and the next at 3.66)\n    -0.57 eV, counted as 4.5 sites/nm² (in place of one W, 0.2 Å from site 10, with like sites only 2.83 Å apart, 14 neighbours at 2.77–3.37 Å and the next at 4.33)\n    Sites set aside, since the metal stayed rebuilt in the potential once the solute was gone: 2.\nTo the three boundaries together, at 900 K and a quarter of a monolayer, the free energy of segregation is -0.64 eV. It would be -0.57 without the vibrations and thermal expansion, which are the learned potential's, on the structures that it relaxed.", "cells": [{"cell": "clean grain", "k_mesh": [6, 6, 6], "energy_eV": -1330853.9643856292, "stress_GPa": [[0.0317, 0.0, -0.0], [0.0, 0.0317, 0.0], [-0.0, 0.0, 0.0317]], "total_site_moment_bohr_magnetons": 0.0, "start_made_by": "the ideal lattice", "start_angstrom": {"symbols": ["W", "W", "W", "W", "W", "W", "W", "W", "W", "W", "W", "W", "W", "W", "W", "W", "W", "W", "W", "W", "W", "W", "W", "W", "W", "W", "W", "W", "W", "W", "W", "W", "W", "W", "W", "W", "W", "W", "W", "W", "W", "W", "W", "W", "W", "W", "W", "W", "W", "W", "W", "W", "W", "W", "W", "W", "W", "W", "W", "W", "W", "W", "W", "W", "W", "W", "W", "W", "W", "W", "W", "W", "W", "W", "W", "W", "W", "W", "W", "W", "W", "W", "W", "W", "W", "W", "W", "W", "W", "W", "W", "W", "W", "W", "W", "W", "W", "W", "W", "W", "W", "W", "W", "W", "W", "W", "W", "W", "W", "W", "W", "W", "W", "W", "W", "W", "W", "W", "W", "W", "W", "W", "W", "W", "W", "W", "W", "W"], "cell": [[12.6752, 0.0, 0.0], [0.0, 12.6752, 0.0], [0.0, 0.0, 12.6752]], "positions": [[0.0, 0.0, 0.0], [1.5844, 1.5844, 1.5844], [0.0, 0.0, 3.1688], [1.5844, 1.5844, 4.7532], [0.0, 0.0, 6.3376], [1.5844, 1.5844, 7.922], [0.0, 0.0, 9.5064], [1.5844, 1.5844, 11.0908], [0.0, 3.1688, 0.0], [1.5844, 4.7532, 1.5844], [0.0, 3.1688, 3.1688], [1.5844, 4.7532, 4.7532], [0.0, 3.1688, 6.3376], [1.5844, 4.7532, 7.922], [0.0, 3.1688, 9.5064], [1.5844, 4.7532, 11.0908], [0.0, 6.3376, 0.0], [1.5844, 7.922, 1.5844], [0.0, 6.3376, 3.1688], [1.5844, 7.922, 4.7532], [0.0, 6.3376, 6.3376], [1.5844, 7.922, 7.922], [0.0, 6.3376, 9.5064], [1.5844, 7.922, 11.0908], [0.0, 9.5064, 0.0], [1.5844, 11.0908, 1.5844], [0.0, 9.5064, 3.1688], [1.5844, 11.0908, 4.7532], [0.0, 9.5064, 6.3376], [1.5844, 11.0908, 7.922], [0.0, 9.5064, 9.5064], [1.5844, 11.0908, 11.0908], [3.1688, 0.0, 0.0], [4.7532, 1.5844, 1.5844], [3.1688, 0.0, 3.1688], [4.7532, 1.5844, 4.7532], [3.1688, 0.0, 6.3376], [4.7532, 1.5844, 7.922], [3.1688, 0.0, 9.5064], [4.7532, 1.5844, 11.0908], [3.1688, 3.1688, 0.0], [4.7532, 4.7532, 1.5844], [3.1688, 3.1688, 3.1688], [4.7532, 4.7532, 4.7532], [3.1688, 3.1688, 6.3376], [4.7532, 4.7532, 7.922], [3.1688, 3.1688, 9.5064], [4.7532, 4.7532, 11.0908], [3.1688, 6.3376, 0.0], [4.7532, 7.922, 1.5844], [3.1688, 6.3376, 3.1688], [4.7532, 7.922, 4.7532], [3.1688, 6.3376, 6.3376], [4.7532, 7.922, 7.922], [3.1688, 6.3376, 9.5064], [4.7532, 7.922, 11.0908], [3.1688, 9.5064, 0.0], [4.7532, 11.0908, 1.5844], [3.1688, 9.5064, 3.1688], [4.7532, 11.0908, 4.7532], [3.1688, 9.5064, 6.3376], [4.7532, 11.0908, 7.922], [3.1688, 9.5064, 9.5064], [4.7532, 11.0908, 11.0908], [6.3376, 0.0, 0.0], [7.922, 1.5844, 1.5844], [6.3376, 0.0, 3.1688], [7.922, 1.5844, 4.7532], [6.3376, 0.0, 6.3376], [7.922, 1.5844, 7.922], [6.3376, 0.0, 9.5064], [7.922, 1.5844, 11.0908], [6.3376, 3.1688, 0.0], [7.922, 4.7532, 1.5844], [6.3376, 3.1688, 3.1688], [7.922, 4.7532, 4.7532], [6.3376, 3.1688, 6.3376], [7.922, 4.7532, 7.922], [6.3376, 3.1688, 9.5064], [7.922, 4.7532, 11.0908], [6.3376, 6.3376, 0.0], [7.922, 7.922, 1.5844], [6.3376, 6.3376, 3.1688], [7.922, 7.922, 4.7532], [6.3376, 6.3376, 6.3376], [7.922, 7.922, 7.922], [6.3376, 6.3376, 9.5064], [7.922, 7.922, 11.0908], [6.3376, 9.5064, 0.0], [7.922, 11.0908, 1.5844], [6.3376, 9.5064, 3.1688], [7.922, 11.0908, 4.7532], [6.3376, 9.5064, 6.3376], [7.922, 11.0908, 7.922], [6.3376, 9.5064, 9.5064], [7.922, 11.0908, 11.0908], [9.5064, 0.0, 0.0], [11.0908, 1.5844, 1.5844], [9.5064, 0.0, 3.1688], [11.0908, 1.5844, 4.7532], [9.5064, 0.0, 6.3376], [11.0908, 1.5844, 7.922], [9.5064, 0.0, 9.5064], [11.0908, 1.5844, 11.0908], [9.5064, 3.1688, 0.0], [11.0908, 4.7532, 1.5844], [9.5064, 3.1688, 3.1688], [11.0908, 4.7532, 4.7532], [9.5064, 3.1688, 6.3376], [11.0908, 4.7532, 7.922], [9.5064, 3.1688, 9.5064], [11.0908, 4.7532, 11.0908], [9.5064, 6.3376, 0.0], [11.0908, 7.922, 1.5844], [9.5064, 6.3376, 3.1688], [11.0908, 7.922, 4.7532], [9.5064, 6.3376, 6.3376], [11.0908, 7.922, 7.922], [9.5064, 6.3376, 9.5064], [11.0908, 7.922, 11.0908], [9.5064, 9.5064, 0.0], [11.0908, 11.0908, 1.5844], [9.5064, 9.5064, 3.1688], [11.0908, 11.0908, 4.7532], [9.5064, 9.5064, 6.3376], [11.0908, 11.0908, 7.922], [9.5064, 9.5064, 9.5064], [11.0908, 11.0908, 11.0908]]}, "relaxed_by_dft_angstrom": {"symbols": ["W", "W", "W", "W", "W", "W", "W", "W", "W", "W", "W", "W", "W", "W", "W", "W", "W", "W", "W", "W", "W", "W", "W", "W", "W", "W", "W", "W", "W", "W", "W", "W", "W", "W", "W", "W", "W", "W", "W", "W", "W", "W", "W", "W", "W", "W", "W", "W", "W", "W", "W", "W", "W", "W", "W", "W", "W", "W", "W", "W", "W", "W", "W", "W", "W", "W", "W", "W", "W", "W", "W", "W", "W", "W", "W", "W", "W", "W", "W", "W", "W", "W", "W", "W", "W", "W", "W", "W", "W", "W", "W", "W", "W", "W", "W", "W", "W", "W", "W", "W", "W", "W", "W", "W", "W", "W", "W", "W", "W", "W", "W", "W", "W", "W", "W", "W", "W", "W", "W", "W", "W", "W", "W", "W", "W", "W", "W", "W"], "cell": [[12.6752, 0.0, 0.0], [0.0, 12.6752, 0.0], [0.0, 0.0, 12.6752]], "positions": [[-0.0, -0.0, -0.0], [1.5844, 1.5844, 1.5844], [-0.0, -0.0, 3.1688], [1.5844, 1.5844, 4.7532], [-0.0, -0.0, 6.3376], [1.5844, 1.5844, 7.922], [-0.0, -0.0, 9.5064], [1.5844, 1.5844, 11.0908], [-0.0, 3.1688, -0.0], [1.5844, 4.7532, 1.5844], [-0.0, 3.1688, 3.1688], [1.5844, 4.7532, 4.7532], [-0.0, 3.1688, 6.3376], [1.5844, 4.7532, 7.922], [-0.0, 3.1688, 9.5064], [1.5844, 4.7532, 11.0908], [-0.0, 6.3376, -0.0], [1.5844, 7.922, 1.5844], [-0.0, 6.3376, 3.1688], [1.5844, 7.922, 4.7532], [-0.0, 6.3376, 6.3376], [1.5844, 7.922, 7.922], [-0.0, 6.3376, 9.5064], [1.5844, 7.922, 11.0908], [-0.0, 9.5064, -0.0], [1.5844, 11.0908, 1.5844], [-0.0, 9.5064, 3.1688], [1.5844, 11.0908, 4.7532], [-0.0, 9.5064, 6.3376], [1.5844, 11.0908, 7.922], [-0.0, 9.5064, 9.5064], [1.5844, 11.0908, 11.0908], [3.1688, -0.0, -0.0], [4.7532, 1.5844, 1.5844], [3.1688, -0.0, 3.1688], [4.7532, 1.5844, 4.7532], [3.1688, -0.0, 6.3376], [4.7532, 1.5844, 7.922], [3.1688, -0.0, 9.5064], [4.7532, 1.5844, 11.0908], [3.1688, 3.1688, -0.0], [4.7532, 4.7532, 1.5844], [3.1688, 3.1688, 3.1688], [4.7532, 4.7532, 4.7532], [3.1688, 3.1688, 6.3376], [4.7532, 4.7532, 7.922], [3.1688, 3.1688, 9.5064], [4.7532, 4.7532, 11.0908], [3.1688, 6.3376, -0.0], [4.7532, 7.922, 1.5844], [3.1688, 6.3376, 3.1688], [4.7532, 7.922, 4.7532], [3.1688, 6.3376, 6.3376], [4.7532, 7.922, 7.922], [3.1688, 6.3376, 9.5064], [4.7532, 7.922, 11.0908], [3.1688, 9.5064, -0.0], [4.7532, 11.0908, 1.5844], [3.1688, 9.5064, 3.1688], [4.7532, 11.0908, 4.7532], [3.1688, 9.5064, 6.3376], [4.7532, 11.0908, 7.922], [3.1688, 9.5064, 9.5064], [4.7532, 11.0908, 11.0908], [6.3376, -0.0, -0.0], [7.922, 1.5844, 1.5844], [6.3376, -0.0, 3.1688], [7.922, 1.5844, 4.7532], [6.3376, -0.0, 6.3376], [7.922, 1.5844, 7.922], [6.3376, -0.0, 9.5064], [7.922, 1.5844, 11.0908], [6.3376, 3.1688, -0.0], [7.922, 4.7532, 1.5844], [6.3376, 3.1688, 3.1688], [7.922, 4.7532, 4.7532], [6.3376, 3.1688, 6.3376], [7.922, 4.7532, 7.922], [6.3376, 3.1688, 9.5064], [7.922, 4.7532, 11.0908], [6.3376, 6.3376, -0.0], [7.922, 7.922, 1.5844], [6.3376, 6.3376, 3.1688], [7.922, 7.922, 4.7532], [6.3376, 6.3376, 6.3376], [7.922, 7.922, 7.922], [6.3376, 6.3376, 9.5064], [7.922, 7.922, 11.0908], [6.3376, 9.5064, -0.0], [7.922, 11.0908, 1.5844], [6.3376, 9.5064, 3.1688], [7.922, 11.0908, 4.7532], [6.3376, 9.5064, 6.3376], [7.922, 11.0908, 7.922], [6.3376, 9.5064, 9.5064], [7.922, 11.0908, 11.0908], [9.5064, -0.0, -0.0], [11.0908, 1.5844, 1.5844], [9.5064, -0.0, 3.1688], [11.0908, 1.5844, 4.7532], [9.5064, -0.0, 6.3376], [11.0908, 1.5844, 7.922], [9.5064, -0.0, 9.5064], [11.0908, 1.5844, 11.0908], [9.5064, 3.1688, -0.0], [11.0908, 4.7532, 1.5844], [9.5064, 3.1688, 3.1688], [11.0908, 4.7532, 4.7532], [9.5064, 3.1688, 6.3376], [11.0908, 4.7532, 7.922], [9.5064, 3.1688, 9.5064], [11.0908, 4.7532, 11.0908], [9.5064, 6.3376, -0.0], [11.0908, 7.922, 1.5844], [9.5064, 6.3376, 3.1688], [11.0908, 7.922, 4.7532], [9.5064, 6.3376, 6.3376], [11.0908, 7.922, 7.922], [9.5064, 6.3376, 9.5064], [11.0908, 7.922, 11.0908], [9.5064, 9.5064, -0.0], [11.0908, 11.0908, 1.5844], [9.5064, 9.5064, 3.1688], [11.0908, 11.0908, 4.7532], [9.5064, 9.5064, 6.3376], [11.0908, 11.0908, 7.922], [9.5064, 9.5064, 9.5064], [11.0908, 11.0908, 11.0908]]}}, {"cell": "grain with one Hf", "site": "in place of one W, 14 neighbours at 2.79–3.17 Å and the next at 4.49", "energy_from_the_grain_eV": 0.0, "k_mesh": [6, 6, 6], "energy_eV": -1336189.8540946206, "stress_GPa": [[-0.5308, 0.0, -0.0], [0.0, -0.5308, -0.0], [-0.0, -0.0, -0.5308]], "total_site_moment_bohr_magnetons": 0.0, "start_made_by": "relaxation in the learned potential PET-OMat", "start_angstrom": {"symbols": ["Hf", "W", "W", "W", "W", "W", "W", "W", "W", "W", "W", "W", "W", "W", "W", "W", "W", "W", "W", "W", "W", "W", "W", "W", "W", "W", "W", "W", "W", "W", "W", "W", "W", "W", "W", "W", "W", "W", "W", "W", "W", "W", "W", "W", "W", "W", "W", "W", "W", "W", "W", "W", "W", "W", "W", "W", "W", "W", "W", "W", "W", "W", "W", "W", "W", "W", "W", "W", "W", "W", "W", "W", "W", "W", "W", "W", "W", "W", "W", "W", "W", "W", "W", "W", "W", "W", "W", "W", "W", "W", "W", "W", "W", "W", "W", "W", "W", "W", "W", "W", "W", "W", "W", "W", "W", "W", "W", "W", "W", "W", "W", "W", "W", "W", "W", "W", "W", "W", "W", "W", "W", "W", "W", "W", "W", "W", "W", "W"], "cell": [[12.6752, 0.0, 0.0], [0.0, 12.6752, 0.0], [0.0, 0.0, 12.6752]], "positions": [[0.000457, 0.001355, 0.004553], [1.606504, 1.607402, 1.610599], [0.000457, 0.001355, 3.179937], [1.58559, 1.586488, 4.763801], [0.000457, 0.001355, 6.342153], [1.58559, 1.586488, 7.920505], [0.000457, 0.001355, 9.504368], [1.606504, 1.607402, 11.073706], [0.000457, 3.17674, 0.004553], [1.58559, 4.760603, 1.589685], [0.000457, 3.176319, 3.179516], [1.585465, 4.755391, 4.758588], [0.000457, 3.170987, 6.342153], [1.585465, 4.755391, 7.925717], [0.000457, 3.176319, 9.50479], [1.58559, 4.760603, 11.09462], [0.000457, 6.338955, 0.004553], [1.58559, 7.917307, 1.589685], [0.000457, 6.338955, 3.174184], [1.585465, 7.92252, 4.758588], [0.000457, 6.338955, 6.342153], [1.585465, 7.92252, 7.925717], [0.000457, 6.338955, 9.510122], [1.58559, 7.917307, 11.09462], [0.000457, 9.501171, 0.004553], [1.606504, 11.070509, 1.610599], [0.000457, 9.501592, 3.179516], [1.58559, 11.091423, 4.763801], [0.000457, 9.506924, 6.342153], [1.58559, 11.091423, 7.920505], [0.000457, 9.501592, 9.50479], [1.606504, 11.070509, 11.073706], [3.175842, 0.001355, 0.004553], [4.759705, 1.586488, 1.589685], [3.17542, 0.001355, 3.179516], [4.754493, 1.586363, 4.758588], [3.170088, 0.001355, 6.342153], [4.754493, 1.586363, 7.925717], [3.17542, 0.001355, 9.50479], [4.759705, 1.586488, 11.09462], [3.17542, 3.176319, 0.004553], [4.754493, 4.755391, 1.58956], [3.168313, 3.169211, 3.172408], [4.75464, 4.755538, 4.758735], [3.169807, 3.170706, 6.342153], [4.75464, 4.755538, 7.92557], [3.168313, 3.169211, 9.511897], [4.754493, 4.755391, 11.094745], [3.170088, 6.338955, 0.004553], [4.754493, 7.92252, 1.58956], [3.169807, 6.338955, 3.173903], [4.75464, 7.922373, 4.758735], [3.169967, 6.338955, 6.342153], [4.75464, 7.922373, 7.92557], [3.169807, 6.338955, 9.510403], [4.754493, 7.92252, 11.094745], [3.17542, 9.501592, 0.004553], [4.759705, 11.091423, 1.589685], [3.168313, 9.5087, 3.172408], [4.754493, 11.091548, 4.758588], [3.169807, 9.507205, 6.342153], [4.754493, 11.091548, 7.925717], [3.168313, 9.5087, 9.511897], [4.759705, 11.091423, 11.09462], [6.338057, 0.001355, 0.004553], [7.916409, 1.586488, 1.589685], [6.338057, 0.001355, 3.174184], [7.921622, 1.586363, 4.758588], [6.338057, 0.001355, 6.342153], [7.921622, 1.586363, 7.925717], [6.338057, 0.001355, 9.510122], [7.916409, 1.586488, 11.09462], [6.338057, 3.170987, 0.004553], [7.921622, 4.755391, 1.58956], [6.338057, 3.170706, 3.173903], [7.921475, 4.755538, 4.758735], [6.338057, 3.170866, 6.342153], [7.921475, 4.755538, 7.92557], [6.338057, 3.170706, 9.510403], [7.921622, 4.755391, 11.094745], [6.338057, 6.338955, 0.004553], [7.921622, 7.92252, 1.58956], [6.338057, 6.338955, 3.174063], [7.921475, 7.922373, 4.758735], [6.338057, 6.338955, 6.342153], [7.921475, 7.922373, 7.92557], [6.338057, 6.338955, 9.510242], [7.921622, 7.92252, 11.094745], [6.338057, 9.506924, 0.004553], [7.916409, 11.091423, 1.589685], [6.338057, 9.507205, 3.173903], [7.921622, 11.091548, 4.758588], [6.338057, 9.507045, 6.342153], [7.921622, 11.091548, 7.925717], [6.338057, 9.507205, 9.510403], [7.916409, 11.091423, 11.09462], [9.500273, 0.001355, 0.004553], [11.069611, 1.607402, 1.610599], [9.500694, 0.001355, 3.179516], [11.090525, 1.586488, 4.763801], [9.506026, 0.001355, 6.342153], [11.090525, 1.586488, 7.920505], [9.500694, 0.001355, 9.50479], [11.069611, 1.607402, 11.073706], [9.500694, 3.176319, 0.004553], [11.090525, 4.760603, 1.589685], [9.507802, 3.169211, 3.172408], [11.09065, 4.755391, 4.758588], [9.506307, 3.170706, 6.342153], [11.09065, 4.755391, 7.925717], [9.507802, 3.169211, 9.511897], [11.090525, 4.760603, 11.09462], [9.506026, 6.338955, 0.004553], [11.090525, 7.917307, 1.589685], [9.506307, 6.338955, 3.173903], [11.09065, 7.92252, 4.758588], [9.506147, 6.338955, 6.342153], [11.09065, 7.92252, 7.925717], [9.506307, 6.338955, 9.510403], [11.090525, 7.917307, 11.09462], [9.500694, 9.501592, 0.004553], [11.069611, 11.070509, 1.610599], [9.507802, 9.5087, 3.172408], [11.090525, 11.091423, 4.763801], [9.506307, 9.507205, 6.342153], [11.090525, 11.091423, 7.920505], [9.507802, 9.5087, 9.511897], [11.069611, 11.070509, 11.073706]]}, "relaxed_by_dft_angstrom": {"symbols": ["Hf", "W", "W", "W", "W", "W", "W", "W", "W", "W", "W", "W", "W", "W", "W", "W", "W", "W", "W", "W", "W", "W", "W", "W", "W", "W", "W", "W", "W", "W", "W", "W", "W", "W", "W", "W", "W", "W", "W", "W", "W", "W", "W", "W", "W", "W", "W", "W", "W", "W", "W", "W", "W", "W", "W", "W", "W", "W", "W", "W", "W", "W", "W", "W", "W", "W", "W", "W", "W", "W", "W", "W", "W", "W", "W", "W", "W", "W", "W", "W", "W", "W", "W", "W", "W", "W", "W", "W", "W", "W", "W", "W", "W", "W", "W", "W", "W", "W", "W", "W", "W", "W", "W", "W", "W", "W", "W", "W", "W", "W", "W", "W", "W", "W", "W", "W", "W", "W", "W", "W", "W", "W", "W", "W", "W", "W", "W", "W"], "cell": [[12.6752, 0.0, 0.0], [0.0, 12.6752, 0.0], [0.0, 0.0, 12.6752]], "positions": [[0.000457, 0.001355, 0.004553], [1.608806, 1.609704, 1.612902], [0.000457, 0.001355, 3.179281], [1.585322, 1.58622, 4.763934], [0.000457, 0.001355, 6.342153], [1.585322, 1.58622, 7.920371], [0.000457, 0.001355, 9.505025], [1.608806, 1.609704, 11.071404], [0.000457, 3.176083, 0.004553], [1.585322, 4.760737, 1.589417], [0.000457, 3.175965, 3.179163], [1.585331, 4.754945, 4.758142], [0.000457, 3.170746, 6.342153], [1.585331, 4.754945, 7.926163], [0.000457, 3.175965, 9.505143], [1.585322, 4.760737, 11.094888], [0.000457, 6.338955, 0.004553], [1.585322, 7.917174, 1.589417], [0.000457, 6.338955, 3.173944], [1.585331, 7.922966, 4.758142], [0.000457, 6.338955, 6.342153], [1.585331, 7.922966, 7.926163], [0.000457, 6.338955, 9.510362], [1.585322, 7.917174, 11.094888], [0.000457, 9.501827, 0.004553], [1.608806, 11.068207, 1.612902], [0.000457, 9.501946, 3.179163], [1.585322, 11.091691, 4.763934], [0.000457, 9.507164, 6.342153], [1.585322, 11.091691, 7.920371], [0.000457, 9.501946, 9.505143], [1.608806, 11.068207, 11.071404], [3.175185, 0.001355, 0.004553], [4.759839, 1.58622, 1.589417], [3.175067, 0.001355, 3.179163], [4.754047, 1.586229, 4.758142], [3.169848, 0.001355, 6.342153], [4.754047, 1.586229, 7.926163], [3.175067, 0.001355, 9.505143], [4.759839, 1.58622, 11.094888], [3.175067, 3.175965, 0.004553], [4.754047, 4.754945, 1.589426], [3.16898, 3.169878, 3.173076], [4.75461, 4.755508, 4.758706], [3.169688, 3.170586, 6.342153], [4.75461, 4.755508, 7.9256], [3.16898, 3.169878, 9.51123], [4.754047, 4.754945, 11.094879], [3.169848, 6.338955, 0.004553], [4.754047, 7.922966, 1.589426], [3.169688, 6.338955, 3.173783], [4.75461, 7.922402, 4.758706], [3.171193, 6.338955, 6.342153], [4.75461, 7.922402, 7.9256], [3.169688, 6.338955, 9.510522], [4.754047, 7.922966, 11.094879], [3.175067, 9.501946, 0.004553], [4.759839, 11.091691, 1.589417], [3.16898, 9.508032, 3.173076], [4.754047, 11.091682, 4.758142], [3.169688, 9.507325, 6.342153], [4.754047, 11.091682, 7.926163], [3.16898, 9.508032, 9.51123], [4.759839, 11.091691, 11.094888], [6.338057, 0.001355, 0.004553], [7.916276, 1.58622, 1.589417], [6.338057, 0.001355, 3.173944], [7.922067, 1.586229, 4.758142], [6.338057, 0.001355, 6.342153], [7.922067, 1.586229, 7.926163], [6.338057, 0.001355, 9.510362], [7.916276, 1.58622, 11.094888], [6.338057, 3.170746, 0.004553], [7.922067, 4.754945, 1.589426], [6.338057, 3.170586, 3.173783], [7.921504, 4.755508, 4.758706], [6.338057, 3.172091, 6.342153], [7.921504, 4.755508, 7.9256], [6.338057, 3.170586, 9.510522], [7.922067, 4.754945, 11.094879], [6.338057, 6.338955, 0.004553], [7.922067, 7.922966, 1.589426], [6.338057, 6.338955, 3.175289], [7.921504, 7.922402, 4.758706], [6.338057, 6.338955, 6.342153], [7.921504, 7.922402, 7.9256], [6.338057, 6.338955, 9.509017], [7.922067, 7.922966, 11.094879], [6.338057, 9.507164, 0.004553], [7.916276, 11.091691, 1.589417], [6.338057, 9.507325, 3.173783], [7.922067, 11.091682, 4.758142], [6.338057, 9.505819, 6.342153], [7.922067, 11.091682, 7.926163], [6.338057, 9.507325, 9.510522], [7.916276, 11.091691, 11.094888], [9.500929, 0.001355, 0.004553], [11.067308, 1.609704, 1.612902], [9.501047, 0.001355, 3.179163], [11.090793, 1.58622, 4.763934], [9.506266, 0.001355, 6.342153], [11.090793, 1.58622, 7.920371], [9.501047, 0.001355, 9.505143], [11.067308, 1.609704, 11.071404], [9.501047, 3.175965, 0.004553], [11.090793, 4.760737, 1.589417], [9.507134, 3.169878, 3.173076], [11.090784, 4.754945, 4.758142], [9.506427, 3.170586, 6.342153], [11.090784, 4.754945, 7.926163], [9.507134, 3.169878, 9.51123], [11.090793, 4.760737, 11.094888], [9.506266, 6.338955, 0.004553], [11.090793, 7.917174, 1.589417], [9.506427, 6.338955, 3.173783], [11.090784, 7.922966, 4.758142], [9.504921, 6.338955, 6.342153], [11.090784, 7.922966, 7.926163], [9.506427, 6.338955, 9.510522], [11.090793, 7.917174, 11.094888], [9.501047, 9.501946, 0.004553], [11.067308, 11.068207, 1.612902], [9.507134, 9.508032, 3.173076], [11.090793, 11.091691, 4.763934], [9.506427, 9.507325, 6.342153], [11.090793, 11.091691, 7.920371], [9.507134, 9.508032, 9.51123], [11.067308, 11.068207, 11.071404]]}}, {"cell": "clean Σ3(111) tilt boundary", "k_mesh": [5, 5, 2], "energy_eV": -998118.0298213629, "stress_GPa": [[3.2011, 0.0045, -0.0], [0.0045, 3.2063, 0.0], [-0.0, 0.0, 0.6049]], "total_site_moment_bohr_magnetons": 0.0, "start_made_by": "relaxation in the learned potential PET-OMat", "start_angstrom": {"symbols": ["W", "W", "W", "W", "W", "W", "W", "W", "W", "W", "W", "W", "W", "W", "W", "W", "W", "W", "W", "W", "W", "W", "W", "W", "W", "W", "W", "W", "W", "W", "W", "W", "W", "W", "W", "W", "W", "W", "W", "W", "W", "W", "W", "W", "W", "W", "W", "W", "W", "W", "W", "W", "W", "W", "W", "W", "W", "W", "W", "W", "W", "W", "W", "W", "W", "W", "W", "W", "W", "W", "W", "W", "W", "W", "W", "W", "W", "W", "W", "W", "W", "W", "W", "W", "W", "W", "W", "W", "W", "W", "W", "W", "W", "W", "W", "W"], "cell": [[8.96272, -0.0, -0.0], [4.48136, 7.761943, -0.0], [-2.24068, 1.293657, 22.683283]], "positions": [[3.373783, 1.951391, 17.48035], [5.614534, 3.245007, 18.725477], [7.855053, 4.538757, 19.48855], [3.374066, 1.951228, 20.377689], [5.614447, 3.245057, 21.345914], [7.854928, 4.538829, 22.229298], [1.132801, 0.657908, 0.478503], [3.373283, 1.95168, 1.361887], [5.613664, 3.245509, 2.330112], [1.132676, 0.65798, 3.219251], [3.373195, 1.95173, 3.982324], [5.613946, 3.245346, 5.227451], [5.614208, 3.245195, 16.236951], [3.373164, 4.539063, 15.473301], [3.37325, 1.951699, 14.583852], [5.613972, 3.245331, 13.614098], [3.37338, 4.538938, 12.741907], [3.373524, 1.95154, 11.819066], [5.614205, 3.245197, 10.888735], [1.132989, 0.657799, 9.965894], [3.373757, 1.951406, 9.093703], [5.614479, 3.245039, 8.123949], [1.133206, 0.657674, 7.2345], [3.373521, 1.951542, 6.47085], [5.614463, 5.832362, 17.48035], [7.855214, 7.125979, 18.725477], [10.095733, 8.419729, 19.48855], [5.614745, 5.832199, 20.377689], [7.855127, 7.126029, 21.345914], [10.095608, 8.419801, 22.229298], [3.373481, 4.538879, 0.478503], [5.613963, 5.832651, 1.361887], [7.854344, 7.126481, 2.330112], [3.373356, 4.538952, 3.219251], [5.613875, 5.832702, 3.982324], [7.854626, 7.126318, 5.227451], [7.854888, 7.126167, 16.236951], [5.613844, 8.420034, 15.473301], [5.61393, 5.83267, 14.583852], [7.854652, 7.126303, 13.614098], [5.61406, 8.419909, 12.741907], [5.614204, 5.832512, 11.819066], [7.854885, 7.126169, 10.888735], [3.373669, 4.538771, 9.965894], [5.614437, 5.832377, 9.093703], [7.855159, 7.12601, 8.123949], [3.373886, 4.538646, 7.2345], [5.614201, 5.832514, 6.47085], [-1.107577, 1.951391, 17.48035], [1.133174, 3.245007, 18.725477], [3.373693, 4.538757, 19.48855], [-1.107294, 1.951228, 20.377689], [1.133087, 3.245057, 21.345914], [3.373568, 4.538829, 22.229298], [5.614161, 0.657908, 0.478503], [7.854642, 1.95168, 1.361887], [10.095024, 3.245509, 2.330112], [5.614036, 0.65798, 3.219251], [7.854555, 1.95173, 3.982324], [10.095306, 3.245346, 5.227451], [1.132848, 3.245195, 16.236951], [7.854524, 4.539063, 15.473301], [7.85461, 1.951699, 14.583852], [1.132612, 3.245331, 13.614098], [7.85474, 4.538938, 12.741907], [7.854884, 1.95154, 11.819066], [1.132845, 3.245197, 10.888735], [5.614349, 0.657799, 9.965894], [7.855117, 1.951406, 9.093703], [1.133119, 3.245039, 8.123949], [5.614566, 0.657674, 7.2345], [7.854881, 1.951542, 6.47085], [1.133103, 5.832362, 17.48035], [3.373854, 7.125979, 18.725477], [5.614373, 8.419729, 19.48855], [1.133386, 5.832199, 20.377689], [3.373767, 7.126029, 21.345914], [5.614248, 8.419801, 22.229298], [7.854841, 4.538879, 0.478503], [10.095322, 5.832651, 1.361887], [12.335704, 7.126481, 2.330112], [7.854716, 4.538952, 3.219251], [10.095235, 5.832702, 3.982324], [12.335986, 7.126318, 5.227451], [3.373528, 7.126167, 16.236951], [10.095204, 8.420034, 15.473301], [10.09529, 5.83267, 14.583852], [3.373292, 7.126303, 13.614098], [10.09542, 8.419909, 12.741907], [10.095564, 5.832512, 11.819066], [3.373525, 7.126169, 10.888735], [7.855029, 4.538771, 9.965894], [10.095797, 5.832377, 9.093703], [3.373799, 7.12601, 8.123949], [7.855245, 4.538646, 7.2345], [10.095561, 5.832514, 6.47085]]}, "relaxed_by_dft_angstrom": {"symbols": ["W", "W", "W", "W", "W", "W", "W", "W", "W", "W", "W", "W", "W", "W", "W", "W", "W", "W", "W", "W", "W", "W", "W", "W", "W", "W", "W", "W", "W", "W", "W", "W", "W", "W", "W", "W", "W", "W", "W", "W", "W", "W", "W", "W", "W", "W", "W", "W", "W", "W", "W", "W", "W", "W", "W", "W", "W", "W", "W", "W", "W", "W", "W", "W", "W", "W", "W", "W", "W", "W", "W", "W", "W", "W", "W", "W", "W", "W", "W", "W", "W", "W", "W", "W", "W", "W", "W", "W", "W", "W", "W", "W", "W", "W", "W", "W"], "cell": [[8.96272, 0.0, 0.0], [4.48136, 7.761943, 0.0], [-2.24068, 1.293657, 22.683283]], "positions": [[3.37345, 1.951583, 17.48807], [5.614173, 3.245215, 18.728719], [7.8549, 4.538845, 19.471028], [3.373553, 1.951524, 20.388191], [5.614162, 3.245222, 21.335154], [7.854886, 4.538853, 22.244527], [1.132843, 0.657884, 0.463274], [3.373567, 1.951516, 1.372647], [5.614177, 3.245213, 2.31961], [1.132829, 0.657892, 3.236773], [3.373556, 1.951522, 3.979082], [5.61428, 3.245154, 5.219731], [5.614155, 3.245226, 16.237531], [3.373458, 4.538893, 15.479676], [3.373469, 1.951572, 14.577424], [5.614112, 3.245251, 13.626086], [3.373487, 4.538876, 12.730171], [3.373558, 1.951521, 11.828872], [5.614171, 3.245217, 10.878929], [1.132883, 0.657861, 9.97763], [3.373617, 1.951486, 9.081715], [5.614261, 3.245165, 8.130377], [1.132911, 0.657844, 7.228125], [3.373575, 1.951511, 6.47027], [5.61413, 5.832555, 17.48807], [7.854853, 7.126187, 18.728719], [10.09558, 8.419817, 19.471028], [5.614233, 5.832495, 20.388191], [7.854842, 7.126193, 21.335154], [10.095566, 8.419825, 22.244527], [3.373523, 4.538855, 0.463274], [5.614247, 5.832487, 1.372647], [7.854857, 7.126185, 2.31961], [3.373509, 4.538863, 3.236773], [5.614236, 5.832494, 3.979082], [7.85496, 7.126125, 5.219731], [7.854835, 7.126198, 16.237531], [5.614138, 8.419864, 15.479676], [5.614149, 5.832544, 14.577424], [7.854792, 7.126222, 13.626086], [5.614167, 8.419848, 12.730171], [5.614238, 5.832492, 11.828872], [7.854851, 7.126188, 10.878929], [3.373563, 4.538832, 9.97763], [5.614297, 5.832458, 9.081715], [7.854941, 7.126136, 8.130377], [3.373591, 4.538816, 7.228125], [5.614255, 5.832483, 6.47027], [-1.10791, 1.951583, 17.48807], [1.132813, 3.245215, 18.728719], [3.37354, 4.538845, 19.471028], [-1.107807, 1.951524, 20.388191], [1.132802, 3.245222, 21.335154], [3.373526, 4.538853, 22.244527], [5.614203, 0.657884, 0.463274], [7.854927, 1.951516, 1.372647], [10.095537, 3.245213, 2.31961], [5.614189, 0.657892, 3.236773], [7.854916, 1.951522, 3.979082], [10.09564, 3.245154, 5.219731], [1.132795, 3.245226, 16.237531], [7.854818, 4.538893, 15.479676], [7.854829, 1.951572, 14.577424], [1.132752, 3.245251, 13.626086], [7.854847, 4.538876, 12.730171], [7.854918, 1.951521, 11.828872], [1.132811, 3.245217, 10.878929], [5.614243, 0.657861, 9.97763], [7.854977, 1.951486, 9.081715], [1.132901, 3.245165, 8.130377], [5.614271, 0.657844, 7.228125], [7.854935, 1.951511, 6.47027], [1.13277, 5.832555, 17.48807], [3.373493, 7.126187, 18.728719], [5.61422, 8.419817, 19.471028], [1.132873, 5.832495, 20.388191], [3.373482, 7.126193, 21.335154], [5.614206, 8.419825, 22.244527], [7.854883, 4.538855, 0.463274], [10.095607, 5.832487, 1.372647], [12.336217, 7.126185, 2.31961], [7.854869, 4.538863, 3.236773], [10.095596, 5.832494, 3.979082], [12.33632, 7.126125, 5.219731], [3.373475, 7.126198, 16.237531], [10.095498, 8.419864, 15.479676], [10.095509, 5.832544, 14.577424], [3.373432, 7.126222, 13.626086], [10.095527, 8.419848, 12.730171], [10.095598, 5.832492, 11.828872], [3.373491, 7.126188, 10.878929], [7.854923, 4.538832, 9.97763], [10.095657, 5.832458, 9.081715], [3.373581, 7.126136, 8.130377], [7.854951, 4.538816, 7.228125], [10.095615, 5.832483, 6.47027]]}}, {"cell": "Σ3(111) tilt boundary with one Hf", "site": "in place of one W, 0.0 Å from site 3, 14 neighbours at 2.92–3.29 Å and the next at 4.48", "energy_from_the_grain_eV": -0.766, "k_mesh": [5, 5, 2], "energy_eV": -1003454.6746080864, "stress_GPa": [[2.3852, 0.003, 0.0001], [0.003, 2.3887, -0.0001], [0.0001, -0.0001, -0.6191]], "total_site_moment_bohr_magnetons": 0.0, "start_made_by": "relaxation in the learned potential PET-OMat", "start_angstrom": {"symbols": ["W", "W", "W", "W", "W", "W", "W", "W", "W", "W", "W", "W", "W", "W", "W", "W", "W", "W", "W", "W", "W", "W", "W", "W", "W", "W", "W", "W", "W", "W", "W", "W", "W", "W", "W", "W", "W", "W", "W", "W", "W", "W", "W", "W", "W", "W", "W", "W", "W", "W", "W", "W", "W", "W", "W", "W", "W", "W", "W", "Hf", "W", "W", "W", "W", "W", "W", "W", "W", "W", "W", "W", "W", "W", "W", "W", "W", "W", "W", "W", "W", "W", "W", "W", "W", "W", "W", "W", "W", "W", "W", "W", "W", "W", "W", "W", "W"], "cell": [[8.96272, 0.0, 0.0], [4.48136, 7.761943, 0.0], [-2.24068, 1.293657, 22.683283]], "positions": [[3.374881, 1.955198, 17.490903], [5.616053, 3.248649, 18.72981], [7.856402, 4.542419, 19.465737], [3.375392, 1.954905, 20.384413], [5.615547, 3.248478, 21.33037], [7.856488, 4.542369, 22.241443], [1.134618, 0.658852, 0.45232], [3.379009, 1.952815, 1.362769], [5.615849, 3.257312, 2.302414], [1.134704, 0.660921, 3.223651], [3.413029, 1.933173, 3.973351], [5.616408, 3.269713, 5.223953], [5.613992, 3.249878, 16.242776], [3.373587, 4.543514, 15.489088], [3.373883, 1.955774, 14.588474], [5.614475, 3.249593, 13.636977], [3.373019, 4.542533, 12.742248], [3.374541, 1.955396, 11.843776], [5.614645, 3.250543, 10.895554], [1.133326, 0.659648, 9.997441], [3.377787, 1.95352, 9.101222], [5.614455, 3.258096, 8.157469], [1.132737, 0.661451, 7.251105], [3.410032, 1.934905, 6.485419], [5.615502, 5.836204, 17.491019], [7.856665, 7.129505, 18.72981], [10.097244, 8.423297, 19.467505], [5.617075, 5.835296, 20.385693], [7.856561, 7.130027, 21.33037], [10.098365, 8.422651, 22.236687], [3.377419, 4.543496, 0.45232], [5.615778, 5.836045, 1.368645], [7.849061, 7.12535, 2.302414], [3.37567, 4.542387, 3.223651], [5.616144, 5.835834, 3.981714], [7.838601, 7.118665, 5.223953], [7.854572, 7.130676, 16.242776], [5.614047, 8.424105, 15.489088], [5.614477, 5.836796, 14.587775], [7.85506, 7.130399, 13.636977], [5.614613, 8.425087, 12.742248], [5.614747, 5.83664, 11.843875], [7.854322, 7.129776, 10.895554], [3.376083, 4.544217, 9.997441], [5.61444, 5.836817, 9.095586], [7.847687, 7.126165, 8.157469], [3.374226, 4.543825, 7.251105], [5.613907, 5.837125, 6.477753], [-1.106441, 1.955157, 17.490999], [1.134616, 3.248615, 18.729447], [3.375079, 4.542553, 19.467251], [-1.105932, 1.956117, 20.385672], [1.134601, 3.248625, 21.330256], [3.375377, 4.543276, 22.236578], [5.616112, 0.661223, 0.454414], [7.852678, 1.95286, 1.363121], [10.097552, 3.248491, 2.284792], [5.615595, 0.661522, 3.232062], [7.819136, 1.932874, 3.973573], [10.096372, 3.249172, 5.225134], [1.132808, 3.24966, 16.242191], [7.854604, 4.543458, 15.489065], [7.855029, 1.955756, 14.588501], [1.13311, 3.249486, 13.637457], [7.856325, 4.542465, 12.742231], [7.854997, 1.955262, 11.843793], [1.1333, 3.249376, 10.890659], [5.614645, 0.66207, 9.994818], [7.85127, 1.953439, 9.10126], [1.13302, 3.249539, 8.174813], [5.613748, 0.662587, 7.24102], [7.81819, 1.934857, 6.485761], [1.134255, 5.836158, 17.490999], [3.375357, 7.129553, 18.730298], [5.615624, 8.423292, 19.467251], [1.13368, 5.835238, 20.385672], [3.375079, 7.129712, 21.330348], [5.615147, 8.422673, 22.236578], [7.854226, 4.543676, 0.452335], [10.097165, 5.840426, 1.363121], [12.345545, 7.125241, 2.302471], [7.8565, 4.542363, 3.223602], [10.097702, 5.879467, 3.973573], [12.355882, 7.119272, 5.223957], [3.373498, 7.130626, 16.24309], [10.095494, 8.424309, 15.488923], [10.095832, 5.836941, 14.588501], [3.373894, 7.130397, 13.637163], [10.096012, 8.42401, 12.743274], [10.096245, 5.837216, 11.843793], [3.37515, 7.129672, 10.895475], [7.853063, 4.544348, 9.997508], [10.095959, 5.841354, 9.10126], [3.380994, 7.126298, 8.157421], [7.853565, 4.544057, 7.251874], [10.095512, 5.879294, 6.485761]]}, "relaxed_by_dft_angstrom": {"symbols": ["W", "W", "W", "W", "W", "W", "W", "W", "W", "W", "W", "W", "W", "W", "W", "W", "W", "W", "W", "W", "W", "W", "W", "W", "W", "W", "W", "W", "W", "W", "W", "W", "W", "W", "W", "W", "W", "W", "W", "W", "W", "W", "W", "W", "W", "W", "W", "W", "W", "W", "W", "W", "W", "W", "W", "W", "W", "W", "W", "Hf", "W", "W", "W", "W", "W", "W", "W", "W", "W", "W", "W", "W", "W", "W", "W", "W", "W", "W", "W", "W", "W", "W", "W", "W", "W", "W", "W", "W", "W", "W", "W", "W", "W", "W", "W", "W"], "cell": [[8.96272, 0.0, 0.0], [4.48136, 7.761943, 0.0], [-2.24068, 1.293657, 22.683283]], "positions": [[3.374735, 1.955283, 17.491949], [5.616014, 3.248453, 18.728023], [7.856534, 4.542344, 19.460171], [3.375169, 1.955032, 20.378379], [5.614891, 3.248139, 21.326427], [7.856618, 4.542295, 22.236628], [1.134557, 0.659805, 0.446916], [3.37999, 1.952249, 1.355124], [5.615784, 3.260392, 2.295586], [1.134436, 0.662986, 3.215097], [3.419858, 1.929231, 3.96813], [5.615452, 3.270269, 5.22391], [5.615052, 3.250597, 16.244329], [3.374335, 4.543644, 15.496026], [3.373943, 1.95574, 14.591963], [5.614305, 3.249296, 13.640391], [3.372199, 4.542102, 12.747045], [3.37429, 1.95554, 11.848374], [5.614479, 3.251206, 10.902515], [1.133158, 0.660153, 10.002465], [3.379338, 1.952625, 9.10811], [5.61457, 3.259944, 8.164268], [1.133267, 0.663514, 7.256949], [3.41763, 1.930518, 6.488962], [5.614738, 5.836645, 17.489622], [7.856816, 7.129636, 18.728023], [10.097263, 8.423287, 19.461169], [5.617454, 5.835077, 20.379707], [7.856526, 7.130766, 21.326427], [10.098487, 8.42258, 22.229459], [3.376563, 4.543073, 0.446916], [5.6159, 5.835974, 1.363594], [7.846362, 7.123865, 2.295586], [3.373748, 4.541588, 3.215097], [5.615883, 5.835984, 3.975401], [7.837642, 7.119215, 5.22391], [7.854478, 7.129397, 16.244329], [5.614309, 8.423391, 15.496026], [5.614363, 5.836862, 14.586582], [7.855232, 7.130695, 13.640391], [5.614576, 8.426012, 12.747045], [5.614453, 5.83681, 11.848696], [7.853665, 7.129589, 10.902515], [3.375562, 4.544111, 10.002465], [5.614612, 5.836718, 9.099938], [7.846142, 7.125142, 8.164268], [3.372705, 4.542335, 7.256949], [5.614674, 5.836682, 6.481737], [-1.1074, 1.954939, 17.491039], [1.13437, 3.248758, 18.726825], [3.375255, 4.542369, 19.460844], [-1.105935, 1.956762, 20.379348], [1.135459, 3.24813, 21.326044], [3.375222, 4.543687, 22.229481], [5.615908, 0.661341, 0.448349], [7.851801, 1.952228, 1.355095], [10.097257, 3.248662, 2.289386], [5.615812, 0.661396, 3.207623], [7.811811, 1.929161, 3.967932], [10.096449, 3.249128, 5.227114], [1.13253, 3.24982, 16.243385], [7.854686, 4.543411, 15.494931], [7.854911, 1.955622, 14.590345], [1.133221, 3.249421, 13.640872], [7.856753, 4.542217, 12.746696], [7.85472, 1.955514, 11.84836], [1.133043, 3.249524, 10.896551], [5.614556, 0.662122, 10.002093], [7.849924, 1.952596, 9.107937], [1.133324, 3.249362, 8.171507], [5.614719, 0.662027, 7.264067], [7.811885, 1.930573, 6.488848], [1.133965, 5.837098, 17.491039], [3.374883, 7.129826, 18.730927], [5.615872, 8.423232, 19.460844], [1.133119, 5.834916, 20.379348], [3.375157, 7.129668, 21.326838], [5.614715, 8.422602, 22.229481], [7.855258, 4.54308, 0.447145], [10.097274, 5.8415, 1.355095], [12.348116, 7.123757, 2.29556], [7.857858, 4.541579, 3.214928], [10.097255, 5.887667, 3.967932], [12.355623, 7.119422, 5.223957], [3.374484, 7.130056, 16.246187], [10.096093, 8.423963, 15.494923], [10.095889, 5.83711, 14.590345], [3.373629, 7.13055, 13.641229], [10.095713, 8.424182, 12.747777], [10.095887, 5.83733, 11.84836], [3.375227, 7.129628, 10.902674], [7.853536, 4.544075, 10.00246], [10.096016, 5.842941, 9.107937], [3.383015, 7.125131, 8.164293], [7.856609, 4.542301, 7.256841], [10.096069, 5.886897, 6.488848]]}}, {"cell": "Σ3(111) tilt boundary with one Hf", "site": "in place of one W, 0.3 Å from site 2, 13 neighbours at 2.75–3.35 Å and the next at 3.72", "energy_from_the_grain_eV": -0.4, "k_mesh": [5, 5, 2], "energy_eV": -1003454.3242799878, "stress_GPa": [[2.3117, 0.0021, 0.0016], [0.0021, 2.3142, -0.0009], [0.0016, -0.0009, 0.2195]], "total_site_moment_bohr_magnetons": 0.0, "start_made_by": "relaxation in the learned potential PET-OMat", "start_angstrom": {"symbols": ["W", "W", "W", "W", "W", "W", "W", "W", "W", "Hf", "W", "W", "W", "W", "W", "W", "W", "W", "W", "W", "W", "W", "W", "W", "W", "W", "W", "W", "W", "W", "W", "W", "W", "W", "W", "W", "W", "W", "W", "W", "W", "W", "W", "W", "W", "W", "W", "W", "W", "W", "W", "W", "W", "W", "W", "W", "W", "W", "W", "W", "W", "W", "W", "W", "W", "W", "W", "W", "W", "W", "W", "W", "W", "W", "W", "W", "W", "W", "W", "W", "W", "W", "W", "W", "W", "W", "W", "W", "W", "W", "W", "W", "W", "W", "W", "W"], "cell": [[8.96272, 0.0, 0.0], [4.48136, 7.761943, 0.0], [-2.24068, 1.293657, 22.683283]], "positions": [[3.375121, 1.955057, 17.489775], [5.620952, 3.245742, 18.730948], [7.857964, 4.540955, 19.473012], [3.376919, 1.956228, 20.388159], [5.615301, 3.249006, 21.334816], [7.858291, 4.544997, 22.244455], [1.136282, 0.66034, 0.450563], [3.35974, 1.944073, 1.383856], [5.617406, 3.24779, 2.273271], [1.136127, 0.66043, 3.477028], [3.464863, 2.004173, 3.999539], [5.616947, 3.248056, 5.192078], [5.61251, 3.250617, 16.240159], [3.372303, 4.544002, 15.4829], [3.372496, 1.956465, 14.581267], [5.613122, 3.250265, 13.628872], [3.372895, 4.54366, 12.733833], [3.372759, 1.95656, 11.833158], [5.613175, 3.250233, 10.880856], [1.131882, 0.66288, 9.987452], [3.371706, 1.956232, 9.086024], [5.613086, 3.250286, 8.119885], [1.131335, 0.663195, 7.243206], [3.349166, 1.943919, 6.478127], [5.615803, 5.836033, 17.489775], [7.858035, 7.128792, 18.729829], [10.099131, 8.42277, 19.473012], [5.615689, 5.83389, 20.388159], [7.858236, 7.128675, 21.332729], [10.095794, 8.420467, 22.244455], [3.377887, 4.540777, 0.450554], [5.617626, 5.854846, 1.383856], [7.877347, 7.117642, 2.320801], [3.36935, 4.545705, 3.221877], [5.618139, 5.733756, 3.999539], [7.893618, 7.108247, 5.223521], [7.853521, 7.131398, 16.239858], [5.612635, 8.425174, 15.483617], [5.613271, 5.837602, 14.581267], [7.85393, 7.131161, 13.6298], [5.613073, 8.424921, 12.73511], [5.613321, 5.837327, 11.833158], [7.854534, 7.130813, 10.884111], [3.374808, 4.542555, 9.981912], [5.613078, 5.838403, 9.086024], [7.856928, 7.12943, 8.141327], [3.376277, 4.541707, 7.23285], [5.612472, 5.86408, 6.478127], [-1.106375, 1.955138, 17.491546], [1.132537, 3.245669, 18.731123], [3.376603, 4.541518, 19.465408], [-1.104524, 1.95407, 20.405146], [1.13794, 3.249036, 21.334814], [3.377053, 4.541258, 22.245959], [5.61756, 0.661387, 0.450505], [7.875292, 1.9442, 1.384385], [10.099127, 3.269242, 2.321272], [5.617793, 0.651977, 3.22148], [7.771318, 2.004228, 3.999966], [10.096718, 3.291991, 5.224443], [1.132011, 3.250555, 16.240531], [7.853473, 4.543756, 15.483141], [7.853791, 1.956612, 14.581458], [1.131784, 3.250465, 13.630137], [7.853713, 4.543656, 12.734016], [7.853874, 1.956566, 11.833386], [1.131877, 3.250911, 10.884182], [5.613132, 0.665658, 9.981935], [7.854449, 1.956232, 9.086355], [1.131581, 3.254212, 8.141636], [5.612465, 0.668331, 7.232919], [7.876496, 1.943505, 6.478958], [1.134278, 5.836126, 17.48973], [3.376808, 7.132861, 18.731123], [5.616637, 8.422862, 19.472924], [1.138278, 5.833816, 20.388084], [3.376595, 7.126499, 21.334814], [5.620863, 8.420423, 22.244121], [7.857374, 4.540858, 0.450505], [10.099055, 5.834938, 1.373304], [12.321048, 7.117724, 2.321272], [7.86564, 4.545361, 3.22148], [10.098487, 5.835267, 3.994568], [12.300143, 7.108436, 5.224443], [3.372315, 7.130874, 16.240531], [10.09446, 8.42526, 15.483141], [10.094346, 5.837657, 14.581667], [3.372279, 7.131116, 13.630137], [10.094667, 8.425103, 12.734016], [10.094778, 5.837407, 11.833763], [3.371939, 7.130812, 10.884182], [7.851461, 4.542558, 9.981935], [10.094497, 5.837569, 9.088603], [3.368934, 7.129418, 8.141636], [7.848812, 4.541798, 7.232919], [10.09406, 5.837822, 6.481125]]}, "relaxed_by_dft_angstrom": {"symbols": ["W", "W", "W", "W", "W", "W", "W", "W", "W", "Hf", "W", "W", "W", "W", "W", "W", "W", "W", "W", "W", "W", "W", "W", "W", "W", "W", "W", "W", "W", "W", "W", "W", "W", "W", "W", "W", "W", "W", "W", "W", "W", "W", "W", "W", "W", "W", "W", "W", "W", "W", "W", "W", "W", "W", "W", "W", "W", "W", "W", "W", "W", "W", "W", "W", "W", "W", "W", "W", "W", "W", "W", "W", "W", "W", "W", "W", "W", "W", "W", "W", "W", "W", "W", "W", "W", "W", "W", "W", "W", "W", "W", "W", "W", "W", "W", "W"], "cell": [[8.96272, 0.0, 0.0], [4.48136, 7.761943, 0.0], [-2.24068, 1.293657, 22.683283]], "positions": [[3.374865, 1.952146, 17.489652], [5.625988, 3.242836, 18.725605], [7.857808, 4.54228, 19.478565], [3.376477, 1.959382, 20.38139], [5.613995, 3.24976, 21.3338], [7.857732, 4.5446, 22.240598], [1.135665, 0.660696, 0.458134], [3.351824, 1.940298, 1.383636], [5.617112, 3.24796, 2.24935], [1.135687, 0.660683, 3.543299], [3.483838, 2.016382, 4.001147], [5.615692, 3.24878, 5.136548], [5.609164, 3.252549, 16.238586], [3.373475, 4.543325, 15.481791], [3.372734, 1.955474, 14.581402], [5.613378, 3.250116, 13.626331], [3.373246, 4.543457, 12.734865], [3.372707, 1.955795, 11.834774], [5.613461, 3.250068, 10.883364], [1.132106, 0.662751, 9.992749], [3.373949, 1.956861, 9.090078], [5.613406, 3.2501, 8.09895], [1.132195, 0.662699, 7.26763], [3.333553, 1.933421, 6.47854], [5.618196, 5.83771, 17.489652], [7.85713, 7.129314, 18.729639], [10.097906, 8.422244, 19.478565], [5.612736, 5.832697, 20.38139], [7.857565, 7.129063, 21.334113], [10.095859, 8.42115, 22.240598], [3.37659, 4.541526, 0.448394], [5.616937, 5.863588, 1.383636], [7.87846, 7.116999, 2.32114], [3.36629, 4.547473, 3.207524], [5.617053, 5.711219, 4.001147], [7.899525, 7.104837, 5.233583], [7.855167, 7.130447, 16.24022], [5.612395, 8.425312, 15.488033], [5.614249, 5.837892, 14.581402], [7.854779, 7.130671, 13.633308], [5.612666, 8.425156, 12.737421], [5.613957, 5.837755, 11.834774], [7.85624, 7.129827, 10.888636], [3.379544, 4.539821, 9.980353], [5.613655, 5.836146, 9.090078], [7.860897, 7.127139, 8.151973], [3.378754, 4.540276, 7.225434], [5.613757, 5.88285, 6.47854], [-1.106924, 1.955455, 17.50515], [1.126393, 3.242168, 18.726584], [3.376012, 4.54186, 19.454551], [-1.105044, 1.95437, 20.40163], [1.138559, 3.249739, 21.334235], [3.376294, 4.541697, 22.23759], [5.617079, 0.660956, 0.448265], [7.882295, 1.940156, 1.383538], [10.098302, 3.271967, 2.321257], [5.616907, 0.649412, 3.207219], [7.750115, 2.016471, 4.001132], [10.09634, 3.29912, 5.233455], [1.136911, 3.253522, 16.239803], [7.853955, 4.541833, 15.486237], [7.854312, 1.956312, 14.586873], [1.132338, 3.250663, 13.630634], [7.853747, 4.542457, 12.736032], [7.854288, 1.956326, 11.835635], [1.132215, 3.252549, 10.888509], [5.613589, 0.670415, 9.980371], [7.853484, 1.95679, 9.090675], [1.132311, 3.257853, 8.15189], [5.613829, 0.669274, 7.226201], [7.893677, 1.933585, 6.478503], [1.131117, 5.83795, 17.486976], [3.376768, 7.139932, 18.726584], [5.617311, 8.422474, 19.479068], [1.140012, 5.832815, 20.381078], [3.376295, 7.125612, 21.334235], [5.61953, 8.421192, 22.241024], [7.857507, 4.541491, 0.448265], [10.098426, 5.835301, 1.368651], [12.318276, 7.117075, 2.321257], [7.867419, 4.547412, 3.207219], [10.098167, 5.835451, 3.996538], [12.29378, 7.105199, 5.233455], [3.372194, 7.125147, 16.239803], [10.096366, 8.425804, 15.486237], [10.094115, 5.83779, 14.580145], [3.372385, 7.130537, 13.630634], [10.095722, 8.425672, 12.736032], [10.094553, 5.837537, 11.831886], [3.370689, 7.1297, 10.888509], [7.84757, 4.539784, 9.980371], [10.094976, 5.837293, 9.085703], [3.366144, 7.126966, 8.15189], [7.848678, 4.540146, 7.226201], [10.094945, 5.837311, 6.485163]]}}, {"cell": "clean Σ5(310) tilt boundary", "k_mesh": [4, 3, 2], "energy_eV": -1122879.6833611936, "stress_GPa": [[5.3505, -0.0, -0.0], [-0.0, 3.3657, -0.0], [-0.0, -0.0, 0.2856]], "total_site_moment_bohr_magnetons": 0.0, "start_made_by": "relaxation in the learned potential PET-OMat", "start_angstrom": {"symbols": ["W", "W", "W", "W", "W", "W", "W", "W", "W", "W", "W", "W", "W", "W", "W", "W", "W", "W", "W", "W", "W", "W", "W", "W", "W", "W", "W", "W", "W", "W", "W", "W", "W", "W", "W", "W", "W", "W", "W", "W", "W", "W", "W", "W", "W", "W", "W", "W", "W", "W", "W", "W", "W", "W", "W", "W", "W", "W", "W", "W", "W", "W", "W", "W", "W", "W", "W", "W", "W", "W", "W", "W", "W", "W", "W", "W", "W", "W", "W", "W", "W", "W", "W", "W", "W", "W", "W", "W", "W", "W", "W", "W", "W", "W", "W", "W", "W", "W", "W", "W", "W", "W", "W", "W", "W", "W", "W", "W"], "cell": [[9.5064, 0.0, 0.0], [0.0, 10.020625, -0.0], [0.0, 0.0, 18.675206]], "positions": [[2.373036, 4.049415, 14.532093], [3.667235, 2.016267, 15.774028], [3.725442, 5.015273, 16.673245], [2.123932, 3.023642, 17.701114], [0.545757, 0.999343, 0.038928], [3.714557, 4.023416, 1.012449], [2.123932, 1.999118, 2.02547], [2.141042, 5.017799, 3.053339], [3.667235, 3.006492, 3.952556], [1.078836, 2.016267, 13.290159], [2.605029, 0.00496, 12.390942], [2.622139, 3.023642, 11.363073], [1.031514, 0.999343, 10.350052], [8.953514, 9.033728, 9.376531], [2.622139, 1.999118, 8.363511], [1.020629, 0.007487, 7.335642], [1.078836, 3.006492, 6.436425], [2.373036, 0.973344, 5.19449], [3.957436, 9.059728, 14.532093], [5.251635, 7.02658, 15.774028], [5.309842, 0.00496, 16.673245], [3.708332, 8.033954, 17.701114], [2.130157, 6.009656, 0.038928], [5.298957, 9.033728, 1.012449], [3.708332, 7.00943, 2.02547], [3.725442, 0.007487, 3.053339], [5.251635, 8.016805, 3.952556], [2.663236, 7.02658, 13.290159], [4.189429, 5.015273, 12.390942], [4.206539, 8.033954, 11.363073], [2.615914, 6.009656, 10.350052], [1.031514, 4.023416, 9.376531], [4.206539, 7.00943, 8.363511], [2.605029, 5.017799, 7.335642], [2.663236, 8.016805, 6.436425], [3.957436, 5.983657, 5.19449], [5.541836, 4.049415, 14.532093], [6.836035, 2.016267, 15.774028], [6.894242, 5.015273, 16.673245], [5.292732, 3.023642, 17.701114], [3.714557, 0.999343, 0.038928], [6.883357, 4.023416, 1.012449], [5.292732, 1.999118, 2.02547], [5.309842, 5.017799, 3.053339], [6.836035, 3.006492, 3.952556], [4.247636, 2.016267, 13.290159], [5.773829, 0.00496, 12.390942], [5.790939, 3.023642, 11.363073], [4.200314, 0.999343, 10.350052], [2.615914, 9.033728, 9.376531], [5.790939, 1.999118, 8.363511], [4.189429, 0.007487, 7.335642], [4.247636, 3.006492, 6.436425], [5.541836, 0.973344, 5.19449], [7.126236, 9.059728, 14.532093], [8.420435, 7.02658, 15.774028], [8.478642, 0.00496, 16.673245], [6.877132, 8.033954, 17.701114], [5.298957, 6.009656, 0.038928], [8.467757, 9.033728, 1.012449], [6.877132, 7.00943, 2.02547], [6.894242, 0.007487, 3.053339], [8.420435, 8.016805, 3.952556], [5.832036, 7.02658, 13.290159], [7.358229, 5.015273, 12.390942], [7.375339, 8.033954, 11.363073], [5.784714, 6.009656, 10.350052], [4.200314, 4.023416, 9.376531], [7.375339, 7.00943, 8.363511], [5.773829, 5.017799, 7.335642], [5.832036, 8.016805, 6.436425], [7.126236, 5.983657, 5.19449], [8.710636, 4.049415, 14.532093], [0.498435, 2.016267, 15.774028], [0.556642, 5.015273, 16.673245], [8.461532, 3.023642, 17.701114], [6.883357, 0.999343, 0.038928], [0.545757, 4.023416, 1.012449], [8.461532, 1.999118, 2.02547], [8.478642, 5.017799, 3.053339], [0.498435, 3.006492, 3.952556], [7.416436, 2.016267, 13.290159], [8.942629, 0.00496, 12.390942], [8.959739, 3.023642, 11.363073], [7.369114, 0.999343, 10.350052], [5.784714, 9.033728, 9.376531], [8.959739, 1.999118, 8.363511], [7.358229, 0.007487, 7.335642], [7.416436, 3.006492, 6.436425], [8.710636, 0.973344, 5.19449], [0.788636, 9.059728, 14.532093], [2.082835, 7.02658, 15.774028], [2.141042, 0.00496, 16.673245], [0.539532, 8.033954, 17.701114], [8.467757, 6.009656, 0.038928], [2.130157, 9.033728, 1.012449], [0.539532, 7.00943, 2.02547], [0.556642, 0.007487, 3.053339], [2.082835, 8.016805, 3.952556], [9.000836, 7.02658, 13.290159], [1.020629, 5.015273, 12.390942], [1.037739, 8.033954, 11.363073], [8.953514, 6.009656, 10.350052], [7.369114, 4.023416, 9.376531], [1.037739, 7.00943, 8.363511], [8.942629, 5.017799, 7.335642], [9.000836, 8.016805, 6.436425], [0.788636, 5.983657, 5.19449]]}, "relaxed_by_dft_angstrom": {"symbols": ["W", "W", "W", "W", "W", "W", "W", "W", "W", "W", "W", "W", "W", "W", "W", "W", "W", "W", "W", "W", "W", "W", "W", "W", "W", "W", "W", "W", "W", "W", "W", "W", "W", "W", "W", "W", "W", "W", "W", "W", "W", "W", "W", "W", "W", "W", "W", "W", "W", "W", "W", "W", "W", "W", "W", "W", "W", "W", "W", "W", "W", "W", "W", "W", "W", "W", "W", "W", "W", "W", "W", "W", "W", "W", "W", "W", "W", "W", "W", "W", "W", "W", "W", "W", "W", "W", "W", "W", "W", "W", "W", "W", "W", "W", "W", "W", "W", "W", "W", "W", "W", "W", "W", "W", "W", "W", "W", "W"], "cell": [[9.5064, 0.0, 0.0], [0.0, 10.020625, 0.0], [0.0, 0.0, 18.675206]], "positions": [[2.373036, 4.037517, 14.532093], [3.594431, 2.003115, 15.765223], [3.662428, 5.007804, 16.67887], [2.076861, 3.022158, 17.704202], [0.490946, 1.002311, 0.036377], [3.659746, 4.020448, 1.015001], [2.076861, 2.000601, 2.022382], [2.078028, 5.025268, 3.047714], [3.594431, 3.019645, 3.961361], [1.15164, 2.003115, 13.298964], [2.668043, -0.002508, 12.385317], [2.66921, 3.022158, 11.359985], [1.086325, 1.002311, 10.352604], [9.008325, 9.030761, 9.37398], [2.66921, 2.000601, 8.366599], [1.083643, 0.014955, 7.341267], [1.15164, 3.019645, 6.42762], [2.373036, 0.985242, 5.19449], [3.957436, 9.047829, 14.532093], [5.178831, 7.013427, 15.765223], [5.246828, -0.002508, 16.67887], [3.661261, 8.032471, 17.704202], [2.075346, 6.012623, 0.036377], [5.244146, 9.030761, 1.015001], [3.661261, 7.010914, 2.022382], [3.662428, 0.014955, 3.047714], [5.178831, 8.029957, 3.961361], [2.73604, 7.013427, 13.298964], [4.252443, 5.007804, 12.385317], [4.25361, 8.032471, 11.359985], [2.670725, 6.012623, 10.352604], [1.086325, 4.020448, 9.37398], [4.25361, 7.010914, 8.366599], [2.668043, 5.025268, 7.341267], [2.73604, 8.029957, 6.42762], [3.957436, 5.995555, 5.19449], [5.541836, 4.037517, 14.532093], [6.763231, 2.003115, 15.765223], [6.831228, 5.007804, 16.67887], [5.245661, 3.022158, 17.704202], [3.659746, 1.002311, 0.036377], [6.828546, 4.020448, 1.015001], [5.245661, 2.000601, 2.022382], [5.246828, 5.025268, 3.047714], [6.763231, 3.019645, 3.961361], [4.32044, 2.003115, 13.298964], [5.836843, -0.002508, 12.385317], [5.83801, 3.022158, 11.359985], [4.255125, 1.002311, 10.352604], [2.670725, 9.030761, 9.37398], [5.83801, 2.000601, 8.366599], [4.252443, 0.014955, 7.341267], [4.32044, 3.019645, 6.42762], [5.541836, 0.985242, 5.19449], [7.126236, 9.047829, 14.532093], [8.347631, 7.013427, 15.765223], [8.415628, -0.002508, 16.67887], [6.830061, 8.032471, 17.704202], [5.244146, 6.012623, 0.036377], [8.412946, 9.030761, 1.015001], [6.830061, 7.010914, 2.022382], [6.831228, 0.014955, 3.047714], [8.347631, 8.029957, 3.961361], [5.90484, 7.013427, 13.298964], [7.421243, 5.007804, 12.385317], [7.42241, 8.032471, 11.359985], [5.839525, 6.012623, 10.352604], [4.255125, 4.020448, 9.37398], [7.42241, 7.010914, 8.366599], [5.836843, 5.025268, 7.341267], [5.90484, 8.029957, 6.42762], [7.126236, 5.995555, 5.19449], [8.710636, 4.037517, 14.532093], [0.425631, 2.003115, 15.765223], [0.493628, 5.007804, 16.67887], [8.414461, 3.022158, 17.704202], [6.828546, 1.002311, 0.036377], [0.490946, 4.020448, 1.015001], [8.414461, 2.000601, 2.022382], [8.415628, 5.025268, 3.047714], [0.425631, 3.019645, 3.961361], [7.48924, 2.003115, 13.298964], [9.005643, -0.002508, 12.385317], [9.00681, 3.022158, 11.359985], [7.423925, 1.002311, 10.352604], [5.839525, 9.030761, 9.37398], [9.00681, 2.000601, 8.366599], [7.421243, 0.014955, 7.341267], [7.48924, 3.019645, 6.42762], [8.710636, 0.985242, 5.19449], [0.788636, 9.047829, 14.532093], [2.010031, 7.013427, 15.765223], [2.078028, -0.002508, 16.67887], [0.492461, 8.032471, 17.704202], [8.412946, 6.012623, 0.036377], [2.075346, 9.030761, 1.015001], [0.492461, 7.010914, 2.022382], [0.493628, 0.014955, 3.047714], [2.010031, 8.029957, 3.961361], [9.07364, 7.013427, 13.298964], [1.083643, 5.007804, 12.385317], [1.08481, 8.032471, 11.359985], [9.008325, 6.012623, 10.352604], [7.423925, 4.020448, 9.37398], [1.08481, 7.010914, 8.366599], [9.005643, 5.025268, 7.341267], [9.07364, 8.029957, 6.42762], [0.788636, 5.995555, 5.19449]]}}, {"cell": "Σ5(310) tilt boundary with one Hf", "site": "in place of one W, 0.1 Å from site 2, 14 neighbours at 2.74–3.38 Å and the next at 4.19", "energy_from_the_grain_eV": -0.472, "k_mesh": [4, 3, 2], "energy_eV": -1128216.0405738484, "stress_GPa": [[4.7469, 0.0, 0.0475], [0.0, 2.8353, 0.0], [0.0475, 0.0, -0.6511]], "total_site_moment_bohr_magnetons": 0.0, "start_made_by": "relaxation in the learned potential PET-OMat", "start_angstrom": {"symbols": ["W", "W", "W", "W", "W", "W", "W", "W", "W", "W", "W", "W", "W", "W", "W", "W", "W", "W", "W", "W", "W", "W", "W", "W", "W", "W", "W", "W", "W", "W", "W", "W", "W", "W", "W", "W", "W", "W", "W", "W", "W", "W", "W", "W", "W", "W", "W", "W", "W", "W", "W", "W", "W", "W", "W", "W", "W", "W", "W", "W", "W", "W", "W", "W", "W", "W", "W", "W", "W", "W", "W", "Hf", "W", "W", "W", "W", "W", "W", "W", "W", "W", "W", "W", "W", "W", "W", "W", "W", "W", "W", "W", "W", "W", "W", "W", "W", "W", "W", "W", "W", "W", "W", "W", "W", "W", "W", "W", "W"], "cell": [[9.5064, 0.0, 0.0], [0.0, 10.020625, 0.0], [0.0, 0.0, 18.675206]], "positions": [[2.374177, 4.040784, 14.537868], [3.59931, 2.005498, 15.770158], [3.668304, 5.010616, 16.680057], [2.084078, 3.023432, 17.700955], [0.499838, 1.006333, 0.038841], [3.665546, 4.022893, 1.015516], [2.085954, 2.009431, 2.024717], [2.084758, 5.030364, 3.048579], [3.601451, 3.019525, 3.965861], [1.149044, 2.005498, 13.30558], [2.663938, 9.3e-05, 12.394298], [2.664276, 3.023432, 11.374782], [1.081323, 1.005377, 10.361014], [9.002734, 9.03259, 9.38488], [2.662399, 2.009431, 8.375814], [1.078934, 0.017106, 7.347786], [1.146903, 3.019525, 6.434671], [2.374177, 0.993409, 5.200265], [3.957871, 9.052417, 14.537708], [5.182271, 7.018111, 15.768957], [5.252115, 0.000218, 16.681598], [3.667663, 8.037139, 17.706159], [2.084165, 6.016441, 0.035123], [5.252019, 9.03259, 1.015651], [3.671031, 7.016416, 2.021162], [3.66942, 0.017106, 3.052745], [5.179839, 8.035739, 3.970804], [2.732924, 7.017624, 13.306358], [4.247592, 5.010853, 12.396871], [4.248966, 8.037819, 11.370836], [2.664188, 6.016441, 10.365408], [1.082807, 4.022893, 9.385015], [4.237296, 7.02051, 8.387371], [2.663597, 5.030364, 7.351952], [2.725534, 8.034983, 6.436574], [3.951817, 6.007843, 5.196649], [5.542099, 4.038107, 14.537323], [6.768113, 2.004428, 15.76933], [6.837036, 5.011075, 16.675103], [5.250635, 3.023754, 17.703965], [3.667031, 1.005377, 0.039517], [6.831972, 4.017088, 0.998989], [5.253014, 1.995009, 2.020112], [5.232523, 5.012098, 3.010715], [6.77903, 3.016488, 3.9514], [4.31634, 2.004989, 13.30552], [5.832432, 0.000821, 12.395385], [5.833898, 3.023848, 11.373223], [4.248515, 1.006333, 10.36169], [2.66324, 9.03589, 9.38396], [5.830723, 1.994681, 8.383209], [4.246137, 0.021914, 7.349275], [4.318874, 3.028529, 6.436062], [5.541568, 0.993741, 5.197537], [7.127377, 9.053103, 14.537868], [8.352169, 7.018448, 15.766686], [8.422323, 0.000821, 16.680352], [6.836208, 8.035899, 17.706395], [5.251902, 6.017884, 0.028397], [8.421088, 9.033905, 1.010778], [6.841913, 7.012359, 2.024256], [6.836941, 0.016454, 3.051119], [8.39882, 8.062004, 3.942969], [5.902586, 7.018448, 13.309052], [7.417718, 5.011075, 12.400634], [7.418545, 8.035899, 11.369342], [5.83527, 6.019855, 10.379105], [4.250446, 4.02425, 9.388985], [7.41284, 7.012359, 8.376275], [5.807811, 5.016194, 7.424989], [5.855934, 8.062004, 6.457563], [7.127377, 5.902874, 5.200265], [8.712655, 4.038107, 14.538414], [0.432014, 2.004989, 15.770218], [0.500762, 5.010853, 16.678866], [8.420855, 3.023848, 17.702514], [6.83558, 1.002066, 0.03654], [0.497907, 4.02425, 1.011546], [8.42403, 1.994681, 2.017322], [8.446943, 5.016194, 2.975542], [0.42948, 3.028529, 3.96447], [7.486641, 2.004428, 13.306408], [9.002639, 0.000218, 12.394139], [9.004118, 3.023754, 11.371772], [7.419173, 1.002066, 10.363991], [5.833665, 9.033905, 9.389753], [9.001739, 1.995009, 8.380419], [7.417813, 0.016454, 7.349412], [7.475724, 3.016488, 6.449132], [8.713186, 0.993741, 5.202994], [0.790483, 9.052417, 14.538029], [2.01543, 7.017624, 15.76938], [2.084416, 9.3e-05, 16.681439], [0.499388, 8.037819, 17.704901], [8.419483, 6.019855, 0.021426], [2.085113, 9.03589, 1.016571], [0.511057, 7.02051, 2.01316], [0.502217, 0.021914, 3.051256], [2.022821, 8.034983, 3.963958], [9.072483, 7.018111, 13.306781], [1.080051, 5.010616, 12.39568], [1.08069, 8.037139, 11.369578], [9.002851, 6.017884, 10.372134], [7.422781, 4.017088, 9.401542], [1.077323, 7.016416, 8.379369], [9.022231, 5.012098, 7.389816], [9.074915, 8.035739, 6.429728], [0.796537, 6.007843, 5.203882]]}, "relaxed_by_dft_angstrom": {"symbols": ["W", "W", "W", "W", "W", "W", "W", "W", "W", "W", "W", "W", "W", "W", "W", "W", "W", "W", "W", "W", "W", "W", "W", "W", "W", "W", "W", "W", "W", "W", "W", "W", "W", "W", "W", "W", "W", "W", "W", "W", "W", "W", "W", "W", "W", "W", "W", "W", "W", "W", "W", "W", "W", "W", "W", "W", "W", "W", "W", "W", "W", "W", "W", "W", "W", "W", "W", "W", "W", "W", "W", "Hf", "W", "W", "W", "W", "W", "W", "W", "W", "W", "W", "W", "W", "W", "W", "W", "W", "W", "W", "W", "W", "W", "W", "W", "W", "W", "W", "W", "W", "W", "W", "W", "W", "W", "W", "W", "W"], "cell": [[9.5064, 0.0, 0.0], [0.0, 10.020625, 0.0], [0.0, 0.0, 18.675206]], "positions": [[2.374177, 4.039001, 14.537869], [3.590657, 2.004263, 15.769561], [3.662112, 5.010425, 16.68049], [2.076009, 3.024757, 17.70086], [0.489908, 1.007442, 0.040633], [3.65605, 4.023324, 1.015835], [2.073971, 2.007516, 2.026109], [2.076354, 5.031771, 3.048237], [3.590039, 3.02037, 3.965921], [1.157697, 2.004263, 13.306176], [2.670714, -0.000845, 12.395057], [2.672345, 3.024757, 11.374877], [1.0901, 1.004657, 10.360234], [9.010905, 9.032472, 9.386323], [2.674383, 2.007516, 8.374422], [1.085392, 0.017121, 7.347808], [1.158315, 3.02037, 6.43461], [2.374177, 0.990408, 5.200266], [3.957028, 9.052894, 14.537918], [5.174047, 7.017863, 15.766813], [5.24528, -0.000439, 16.681598], [3.659505, 8.037372, 17.70512], [2.0746, 6.01705, 0.033173], [5.243849, 9.032472, 1.014208], [3.660756, 7.015622, 2.019261], [3.662961, 0.017121, 3.052723], [5.17468, 8.033796, 3.969765], [2.741029, 7.016471, 13.308128], [4.253112, 5.009889, 12.396507], [4.256744, 8.038741, 11.371972], [2.673754, 6.01705, 10.367358], [1.092304, 4.023324, 9.384696], [4.24798, 7.019272, 8.38644], [2.672, 5.031771, 7.352294], [2.737437, 8.034768, 6.434832], [3.947253, 6.001821, 5.194724], [5.542085, 4.037232, 14.536566], [6.758543, 2.00414, 15.76869], [6.830641, 5.011324, 16.674538], [5.242534, 3.023897, 17.70277], [3.658254, 1.004657, 0.040297], [6.822505, 4.015704, 0.99866], [5.243002, 1.992963, 2.020162], [5.226821, 5.013846, 3.01437], [6.763839, 3.014458, 3.95135], [4.325495, 2.005102, 13.305927], [5.838992, 0.001136, 12.396746], [5.843074, 3.024635, 11.374546], [4.258446, 1.007442, 10.359898], [2.672002, 9.034816, 9.383029], [5.840008, 1.994492, 8.381617], [4.25159, 0.023164, 7.349124], [4.33289, 3.037325, 6.430411], [5.538794, 0.992248, 5.19682], [7.127377, 9.049047, 14.537869], [8.344823, 7.018868, 15.766026], [8.415761, 0.001136, 16.678991], [6.828107, 8.037367, 17.702665], [5.243209, 6.017721, 0.028259], [8.413888, 9.034893, 1.008368], [6.83185, 7.011505, 2.019945], [6.830427, 0.01668, 3.05372], [8.39235, 8.070528, 3.938071], [5.909931, 7.018868, 13.309711], [7.424113, 5.011324, 12.4012], [7.426647, 8.037367, 11.373072], [5.844518, 6.021717, 10.381768], [4.259934, 4.024951, 9.388408], [7.422903, 7.011505, 8.380587], [5.817331, 5.016069, 7.433267], [5.862403, 8.070528, 6.46246], [7.127377, 5.900203, 5.200266], [8.712669, 4.037232, 14.539171], [0.422858, 2.005102, 15.76981], [0.495242, 5.009889, 16.67923], [8.411679, 3.024635, 17.701191], [6.826475, 1.001732, 0.037031], [0.48842, 4.024951, 1.012123], [8.414746, 1.994492, 2.018914], [8.437423, 5.016069, 2.967264], [0.415464, 3.037325, 3.97012], [7.496211, 2.00414, 13.307047], [9.009473, -0.000439, 12.39414], [9.012219, 3.023897, 11.372967], [7.428278, 1.001732, 10.3635], [5.840866, 9.034893, 9.392163], [9.011751, 1.992963, 8.38037], [7.424326, 0.01668, 7.346812], [7.490915, 3.014458, 6.449181], [8.71596, 0.992248, 5.203711], [0.791326, 9.052894, 14.537819], [2.007324, 7.016471, 15.76761], [2.07764, -0.000845, 16.68068], [0.49161, 8.038741, 17.703765], [8.410236, 6.021717, 0.018764], [2.076352, 9.034816, 1.017502], [0.500374, 7.019272, 2.014091], [0.496764, 0.023164, 3.051407], [2.010916, 8.034768, 3.965699], [9.080706, 7.017863, 13.308924], [1.086242, 5.010425, 12.395247], [1.088849, 8.037372, 11.370617], [9.011545, 6.017721, 10.372272], [7.432249, 4.015704, 9.401871], [1.087597, 7.015622, 8.381271], [9.027932, 5.013846, 7.386161], [9.080074, 8.033796, 6.430767], [0.8011, 6.001821, 5.205807]]}}, {"cell": "Σ5(310) tilt boundary with one Hf", "site": "in place of one W, 0.1 Å from site 1, with like sites only 2.57 Å apart, 13 neighbours at 2.61–3.36 Å and the next at 3.86", "energy_from_the_grain_eV": -0.05, "k_mesh": [4, 3, 2], "energy_eV": -1128215.6213670417, "stress_GPa": [[4.821, 0.1621, 0.1425], [0.1621, 2.7671, 0.3815], [0.1425, 0.3815, -0.5089]], "total_site_moment_bohr_magnetons": 0.0, "start_made_by": "relaxation in the learned potential PET-OMat", "start_angstrom": {"symbols": ["W", "W", "W", "W", "W", "W", "W", "W", "W", "W", "W", "W", "W", "W", "W", "W", "W", "W", "W", "W", "W", "W", "W", "W", "W", "W", "W", "W", "W", "W", "W", "W", "W", "W", "W", "W", "W", "W", "W", "W", "W", "W", "W", "W", "W", "W", "W", "W", "W", "W", "W", "W", "W", "W", "W", "W", "W", "W", "W", "W", "W", "W", "W", "W", "W", "W", "W", "W", "W", "W", "W", "W", "W", "W", "W", "W", "W", "W", "W", "W", "W", "W", "W", "W", "W", "W", "W", "W", "W", "W", "W", "Hf", "W", "W", "W", "W", "W", "W", "W", "W", "W", "W", "W", "W", "W", "W", "W", "W"], "cell": [[9.5064, 0.0, 0.0], [0.0, 10.020625, 0.0], [0.0, 0.0, 18.675206]], "positions": [[2.390965, 3.995844, 14.544474], [3.599898, 1.977659, 15.774249], [3.682058, 4.953524, 16.713148], [2.078346, 2.994303, 17.724581], [0.487705, 0.991448, 0.048467], [3.65697, 4.004122, 1.036095], [2.074099, 1.98918, 2.036853], [2.075363, 5.019381, 3.056761], [3.592931, 3.015541, 3.971741], [1.145602, 2.019695, 13.295855], [2.672799, 0.034097, 12.372359], [2.676235, 3.046239, 11.364776], [1.091917, 1.025643, 10.349039], [9.01163, 9.048445, 9.368281], [2.676131, 2.016694, 8.369601], [1.085742, 0.026961, 7.342999], [1.157718, 3.030263, 6.43488], [2.37558, 0.989064, 5.20251], [3.966114, 9.06062, 14.521923], [5.174781, 6.99878, 15.781837], [5.248499, -0.014865, 16.690483], [3.667119, 8.020649, 17.729762], [2.068974, 6.002209, 0.034595], [5.23725, 9.014727, 1.019159], [3.655497, 6.997541, 2.038573], [3.658517, 0.008023, 3.058128], [5.176079, 8.027171, 3.965641], [2.760559, 7.08053, 13.189349], [4.265448, 5.024782, 12.390581], [4.267885, 8.056653, 11.343789], [2.677601, 6.026158, 10.342131], [1.093301, 4.038009, 9.383106], [4.261396, 7.023789, 8.367823], [2.672625, 5.035511, 7.34611], [2.742352, 8.039665, 6.430483], [3.960267, 5.998999, 5.204853], [5.550968, 4.04095, 14.540668], [6.761804, 1.997295, 15.772197], [6.821148, 4.991054, 16.699324], [5.247706, 3.005168, 17.72014], [3.654037, 0.989391, 0.04896], [6.824463, 4.006584, 1.032092], [5.242977, 1.987461, 2.034201], [5.243586, 5.018629, 3.063155], [6.761399, 3.016556, 3.970237], [4.326036, 2.012868, 13.303522], [5.844458, 0.016486, 12.384763], [5.845641, 3.041993, 11.367454], [4.26319, 1.021359, 10.352765], [2.677536, 9.050664, 9.365361], [5.844483, 2.016404, 8.370628], [4.256442, 0.027199, 7.343341], [4.327441, 3.03106, 6.433804], [5.54459, 0.98939, 5.201566], [7.12717, 9.058344, 14.538641], [8.317099, 7.001375, 15.769212], [8.411809, -0.009886, 16.688912], [6.825258, 8.018171, 17.714351], [5.240128, 5.997523, 0.055035], [8.410633, 9.017076, 1.022964], [6.824878, 7.002074, 2.034824], [6.828122, 0.009411, 3.064618], [8.345423, 8.026379, 3.966673], [5.910648, 7.031905, 13.306951], [7.433374, 5.031259, 12.402157], [7.426204, 8.049553, 11.361234], [5.849147, 6.027485, 10.358449], [4.26238, 4.035795, 9.38047], [7.428956, 7.022947, 8.36937], [5.842139, 5.036171, 7.349826], [5.911509, 8.039041, 6.429446], [7.128147, 5.997917, 5.203866], [8.721617, 4.043319, 14.543754], [0.429074, 1.988253, 15.768043], [0.449354, 4.940828, 16.743761], [8.413146, 3.009557, 17.71995], [6.823722, 0.981965, 0.050625], [0.487551, 4.003605, 1.04279], [8.411329, 1.988446, 2.033522], [8.41285, 5.018169, 3.063919], [0.423144, 3.01443, 3.973318], [7.493343, 2.021442, 13.304696], [9.005234, 0.022657, 12.37065], [9.012965, 3.04778, 11.365641], [7.429216, 1.022278, 10.353626], [5.850577, 9.048973, 9.368063], [9.0121, 2.016576, 8.369523], [7.424174, 0.026655, 7.345716], [7.495814, 3.030086, 6.433171], [8.712067, 0.987363, 5.20095], [0.771416, 9.152503, 14.49088], [1.959891, 6.93294, 15.67203], [2.078584, -0.024115, 16.693313], [0.47186, 8.023588, 17.727454], [8.400783, 6.000287, 0.059706], [2.071268, 9.01744, 1.029688], [0.488323, 6.998934, 2.038625], [0.490852, 0.00834, 3.058488], [2.006967, 8.025178, 3.96938], [9.090358, 7.057649, 13.306137], [1.099596, 5.036056, 12.411726], [1.082919, 8.061113, 11.337797], [9.015893, 6.030128, 10.360911], [7.431314, 4.036363, 9.382436], [1.090238, 7.023323, 8.366749], [9.009713, 5.036016, 7.350473], [9.079209, 8.038297, 6.429718], [0.790555, 5.995935, 5.204577]]}, "relaxed_by_dft_angstrom": {"symbols": ["W", "W", "W", "W", "W", "W", "W", "W", "W", "W", "W", "W", "W", "W", "W", "W", "W", "W", "W", "W", "W", "W", "W", "W", "W", "W", "W", "W", "W", "W", "W", "W", "W", "W", "W", "W", "W", "W", "W", "W", "W", "W", "W", "W", "W", "W", "W", "W", "W", "W", "W", "W", "W", "W", "W", "W", "W", "W", "W", "W", "W", "W", "W", "W", "W", "W", "W", "W", "W", "W", "W", "W", "W", "W", "W", "W", "W", "W", "W", "W", "W", "W", "W", "W", "W", "W", "W", "W", "W", "W", "W", "Hf", "W", "W", "W", "W", "W", "W", "W", "W", "W", "W", "W", "W", "W", "W", "W", "W"], "cell": [[9.5064, 0.0, 0.0], [0.0, 10.020625, 0.0], [0.0, 0.0, 18.675206]], "positions": [[2.409806, 4.004967, 14.53718], [3.591929, 1.976357, 15.775138], [3.677154, 4.957036, 16.711886], [2.074091, 2.996398, 17.725531], [0.48469, 0.990775, 0.049846], [3.653517, 4.005444, 1.036553], [2.071523, 1.989038, 2.037774], [2.072508, 5.016797, 3.06075], [3.589109, 3.012577, 3.973017], [1.156512, 2.021017, 13.298235], [2.677519, 0.031388, 12.37302], [2.682076, 3.047142, 11.366035], [1.09682, 1.027111, 10.348401], [9.015676, 9.049124, 9.3691], [2.678748, 2.017219, 8.3694], [1.088249, 0.027593, 7.343849], [1.159619, 3.03046, 6.435822], [2.372206, 0.98818, 5.202109], [3.962342, 9.06203, 14.533279], [5.159674, 6.993518, 15.773277], [5.243281, -0.014863, 16.689938], [3.66095, 8.021249, 17.733037], [2.065673, 6.001751, 0.03895], [5.23409, 9.016367, 1.021346], [3.651188, 6.996067, 2.040592], [3.657098, 0.006366, 3.058062], [5.173191, 8.024414, 3.965494], [2.781754, 7.069078, 13.205684], [4.274403, 5.023865, 12.394645], [4.268481, 8.055831, 11.345545], [2.680844, 6.028594, 10.343692], [1.096992, 4.039194, 9.382994], [4.264092, 7.02451, 8.367501], [2.673469, 5.036846, 7.345634], [2.747533, 8.039174, 6.430327], [3.95804, 5.996822, 5.204478], [5.563265, 4.031613, 14.533499], [6.763042, 1.99513, 15.776316], [6.818627, 4.990037, 16.696467], [5.24287, 3.006581, 17.718852], [3.651104, 0.989486, 0.048663], [6.821291, 4.008116, 1.031843], [5.240562, 1.988156, 2.03385], [5.24133, 5.017082, 3.062381], [6.759255, 3.016735, 3.969927], [4.33309, 2.008124, 13.304954], [5.850157, 0.01723, 12.379955], [5.850581, 3.042501, 11.369385], [4.265143, 1.020767, 10.353084], [2.678964, 9.050643, 9.367285], [5.846649, 2.017692, 8.37092], [4.258237, 0.028578, 7.342917], [4.329688, 3.031997, 6.433697], [5.539594, 0.993575, 5.201058], [7.126536, 9.06204, 14.53461], [8.304725, 6.99737, 15.763146], [8.407464, -0.00917, 16.690676], [6.819098, 8.019692, 17.711545], [5.236664, 5.999879, 0.054373], [8.406634, 9.018388, 1.026152], [6.820981, 7.000918, 2.032655], [6.826764, 0.005248, 3.067707], [8.345296, 8.021355, 3.966499], [5.919786, 7.038673, 13.302603], [7.43799, 5.031511, 12.398777], [7.428631, 8.051116, 11.356125], [5.852075, 6.028101, 10.355741], [4.265525, 4.036304, 9.380964], [7.431746, 7.023604, 8.366722], [5.842115, 5.037294, 7.348306], [5.917844, 8.040491, 6.424602], [7.125018, 5.99449, 5.203193], [8.735712, 4.04789, 14.538725], [0.430197, 1.992514, 15.772609], [0.443493, 4.934152, 16.74896], [8.407404, 3.009467, 17.723789], [6.820437, 0.982145, 0.052187], [0.484601, 4.003748, 1.046547], [8.408352, 1.987211, 2.034814], [8.410669, 5.016433, 3.06272], [0.420507, 3.011061, 3.975901], [7.501336, 2.02061, 13.309123], [9.009641, 0.026566, 12.367834], [9.01934, 3.049766, 11.367203], [7.432573, 1.025081, 10.351346], [5.852338, 9.049124, 9.366612], [9.015508, 2.017405, 8.369105], [7.426331, 0.027983, 7.346966], [7.497418, 3.027942, 6.431883], [8.709444, 0.9855, 5.200755], [0.762269, 9.147672, 14.475873], [1.940945, 6.932098, 15.674077], [2.07222, -0.026492, 16.692959], [0.462653, 8.02077, 17.729844], [8.395724, 6.002005, 0.059141], [2.067468, 9.018122, 1.029994], [0.484154, 6.998396, 2.040213], [0.489832, 0.006021, 3.05939], [2.006794, 8.023152, 3.972034], [9.080701, 7.064658, 13.299435], [1.104651, 5.04229, 12.408872], [1.089083, 8.059267, 11.343162], [9.019907, 6.031489, 10.359812], [7.435762, 4.038231, 9.382383], [1.092834, 7.023517, 8.366899], [9.010521, 5.037557, 7.348283], [9.083659, 8.041226, 6.427839], [0.786234, 5.997103, 5.203117]]}}, {"cell": "Σ5(310) tilt boundary with one Hf", "site": "in place of one W, 0.1 Å from site 3, 13 neighbours at 2.74–3.24 Å and the next at 3.94", "energy_from_the_grain_eV": 0.114, "k_mesh": [4, 3, 2], "energy_eV": -1128215.4617567023, "stress_GPa": [[4.5829, 0.0293, 0.0585], [0.0293, 2.5603, -0.2354], [0.0585, -0.2354, -0.2581]], "total_site_moment_bohr_magnetons": 0.0, "start_made_by": "relaxation in the learned potential PET-OMat", "start_angstrom": {"symbols": ["W", "W", "W", "W", "W", "W", "W", "W", "W", "W", "W", "W", "W", "W", "W", "W", "W", "W", "W", "W", "W", "W", "W", "W", "W", "W", "W", "W", "W", "W", "W", "W", "W", "W", "W", "W", "W", "W", "W", "W", "W", "W", "W", "W", "W", "W", "W", "W", "W", "W", "W", "W", "W", "W", "W", "W", "W", "W", "W", "W", "W", "Hf", "W", "W", "W", "W", "W", "W", "W", "W", "W", "W", "W", "W", "W", "W", "W", "W", "W", "W", "W", "W", "W", "W", "W", "W", "W", "W", "W", "W", "W", "W", "W", "W", "W", "W", "W", "W", "W", "W", "W", "W", "W", "W", "W", "W", "W", "W"], "cell": [[9.5064, 0.0, 0.0], [0.0, 10.020625, 0.0], [0.0, 0.0, 18.675206]], "positions": [[2.373958, 4.038849, 14.535761], [3.597855, 2.001645, 15.766873], [3.667128, 5.00496, 16.67942], [2.081728, 3.014864, 17.704571], [0.498841, 0.99511, 0.037855], [3.665639, 4.008006, 1.013832], [2.086343, 1.993963, 2.0259], [2.081824, 5.018681, 3.043535], [3.596427, 3.026631, 3.971712], [1.148865, 2.007408, 13.302338], [2.666025, 0.00412, 12.391973], [2.666274, 3.031165, 11.368274], [1.082192, 1.01093, 10.36157], [9.004191, 9.043043, 9.37796], [2.66169, 2.011303, 8.382012], [1.084289, 0.026417, 7.35417], [1.149079, 3.031224, 6.436109], [2.377682, 0.98573, 5.201623], [3.958094, 9.049646, 14.538827], [5.181371, 7.013442, 15.765765], [5.252547, -0.004384, 16.678901], [3.668133, 8.030382, 17.708257], [2.080921, 6.006511, 0.027635], [5.234909, 9.01239, 1.008056], [3.664422, 6.996004, 2.012041], [3.659881, 0.006684, 3.057688], [5.125553, 7.960303, 3.978879], [2.733596, 7.019309, 13.301036], [4.250496, 5.016114, 12.393042], [4.252418, 8.041787, 11.364201], [2.667747, 6.024137, 10.361198], [1.08176, 4.032021, 9.384723], [4.252814, 7.026132, 8.369495], [2.654775, 5.040479, 7.362224], [2.73799, 8.03771, 6.427003], [3.950898, 5.969615, 5.206722], [5.542949, 4.038933, 14.535398], [6.767086, 2.000119, 15.769025], [6.83548, 5.003965, 16.677361], [5.250494, 3.016632, 17.700698], [3.663165, 0.996391, 0.03782], [6.832661, 4.017735, 1.013226], [5.239427, 2.010347, 2.020214], [5.246877, 5.017835, 3.041605], [6.76996, 3.03653, 3.969339], [4.317738, 2.007117, 13.302712], [5.835177, 0.004687, 12.390915], [5.835613, 3.031693, 11.36936], [4.252195, 1.011077, 10.361857], [2.667494, 9.039589, 9.381159], [5.83329, 2.014754, 8.385286], [4.24745, 0.028127, 7.354217], [4.304235, 3.043745, 6.451608], [5.497465, 1.071997, 5.260026], [7.126707, 9.050709, 14.536713], [8.349529, 7.013427, 15.765198], [8.420249, -0.004838, 16.678482], [6.834692, 8.02671, 17.704915], [5.250492, 6.001111, 0.030845], [8.429227, 9.013169, 1.008555], [6.837325, 7.002367, 2.030104], [6.838217, -0.002101, 3.136789], [8.425606, 7.945113, 3.971908], [5.902494, 7.019936, 13.301339], [7.419163, 5.01643, 12.392435], [7.420395, 8.04221, 11.3634], [5.837018, 6.024434, 10.359437], [4.251058, 4.033401, 9.387901], [7.418691, 7.026414, 8.368456], [5.828999, 5.042557, 7.355676], [5.912647, 8.048827, 6.418694], [7.126506, 5.980262, 5.201591], [8.711496, 4.038906, 14.535201], [0.42904, 2.001718, 15.766539], [0.497687, 5.004644, 16.678832], [8.418321, 3.01703, 17.698688], [6.833968, 0.994141, 0.048793], [0.493558, 4.006313, 1.011914], [8.439189, 2.015632, 2.014599], [8.420059, 5.013962, 3.038476], [0.442673, 3.031718, 3.960612], [7.486388, 2.007502, 13.302013], [9.003348, 0.00462, 12.391074], [9.003784, 3.03155, 11.368224], [7.421438, 1.011278, 10.357388], [5.837288, 9.041485, 9.377541], [9.002363, 2.014482, 8.380001], [7.420137, 0.035836, 7.336033], [7.478661, 3.043371, 6.446657], [8.75919, 1.047438, 5.236885], [0.788673, 9.050511, 14.538004], [2.011069, 7.012426, 15.761022], [2.083014, -0.006325, 16.681217], [0.496724, 8.029347, 17.706159], [8.417359, 6.001713, 0.030559], [2.078275, 9.025267, 1.015721], [0.508286, 6.993073, 2.007451], [0.50142, 0.006307, 3.06483], [2.022326, 8.019061, 3.957501], [9.071131, 7.019965, 13.301134], [1.081135, 5.015829, 12.392674], [1.082184, 8.041598, 11.364138], [9.004818, 6.023955, 10.358807], [7.420364, 4.033224, 9.385179], [1.082509, 7.023842, 8.372043], [9.000912, 5.038502, 7.351578], [9.073696, 8.043537, 6.437238], [0.795288, 5.995271, 5.197848]]}, "relaxed_by_dft_angstrom": {"symbols": ["W", "W", "W", "W", "W", "W", "W", "W", "W", "W", "W", "W", "W", "W", "W", "W", "W", "W", "W", "W", "W", "W", "W", "W", "W", "W", "W", "W", "W", "W", "W", "W", "W", "W", "W", "W", "W", "W", "W", "W", "W", "W", "W", "W", "W", "W", "W", "W", "W", "W", "W", "W", "W", "W", "W", "W", "W", "W", "W", "W", "W", "Hf", "W", "W", "W", "W", "W", "W", "W", "W", "W", "W", "W", "W", "W", "W", "W", "W", "W", "W", "W", "W", "W", "W", "W", "W", "W", "W", "W", "W", "W", "W", "W", "W", "W", "W", "W", "W", "W", "W", "W", "W", "W", "W", "W", "W", "W", "W"], "cell": [[9.5064, 0.0, 0.0], [0.0, 10.020625, 0.0], [0.0, 0.0, 18.675206]], "positions": [[2.373853, 4.037066, 14.534284], [3.594226, 2.001146, 15.768627], [3.664362, 5.004742, 16.679877], [2.076981, 3.015968, 17.70417], [0.495148, 0.996818, 0.036811], [3.660699, 4.009293, 1.012962], [2.080644, 1.995348, 2.028311], [2.078632, 5.018869, 3.042781], [3.588486, 3.024908, 3.971395], [1.153085, 2.007857, 13.302622], [2.669171, 0.003541, 12.393111], [2.669239, 3.030676, 11.370244], [1.085781, 1.011731, 10.361366], [9.006419, 9.04379, 9.377828], [2.666228, 2.013735, 8.383049], [1.086471, 0.028938, 7.353768], [1.156256, 3.034785, 6.440198], [2.371891, 0.993385, 5.205897], [3.956959, 9.045518, 14.538084], [5.178205, 7.010323, 15.766337], [5.249528, -0.004041, 16.67596], [3.66161, 8.029917, 17.706223], [2.078544, 6.008152, 0.028649], [5.23117, 9.013654, 1.003027], [3.659203, 6.996089, 2.015813], [3.6613, 0.008435, 3.058427], [5.132679, 7.964751, 3.978309], [2.73836, 7.019853, 13.301878], [4.254233, 5.015206, 12.393757], [4.256454, 8.043183, 11.364737], [2.670572, 6.023844, 10.363711], [1.08503, 4.032281, 9.386685], [4.255497, 7.026378, 8.37403], [2.661399, 5.04286, 7.364124], [2.746088, 8.036126, 6.427297], [3.948831, 5.973043, 5.205571], [5.543684, 4.03635, 14.533634], [6.762621, 1.998132, 15.767521], [6.832897, 5.003005, 16.677249], [5.246147, 3.01754, 17.697284], [3.659603, 0.99706, 0.037563], [6.829787, 4.015491, 1.011734], [5.230664, 2.014621, 2.016336], [5.244708, 5.018656, 3.04214], [6.765335, 3.036334, 3.968212], [4.322128, 2.006429, 13.304221], [5.838526, 0.003551, 12.390816], [5.838809, 3.031247, 11.370156], [4.257121, 1.011941, 10.360718], [2.671581, 9.040833, 9.382014], [5.839458, 2.013756, 8.381257], [4.246004, 0.02828, 7.353732], [4.312198, 3.048475, 6.451083], [5.493096, 1.069012, 5.268239], [7.127244, 9.048218, 14.534729], [8.344615, 7.011336, 15.765754], [8.417629, -0.005061, 16.674833], [6.829993, 8.026887, 17.701854], [5.247885, 6.002602, 0.032096], [8.429193, 9.013751, 1.00283], [6.833143, 7.003496, 2.026029], [6.838475, 0.001393, 3.133736], [8.413803, 7.939075, 3.973307], [5.906939, 7.020781, 13.302738], [7.422675, 5.016422, 12.393989], [7.424028, 8.042221, 11.362841], [5.840329, 6.024765, 10.360694], [4.254923, 4.032228, 9.389226], [7.425255, 7.026288, 8.367092], [5.833577, 5.042683, 7.362375], [5.913317, 8.039202, 6.413415], [7.127583, 5.968121, 5.20968], [8.711522, 4.037567, 14.534031], [0.424361, 2.000189, 15.767941], [0.494806, 5.005188, 16.67961], [8.414331, 3.017724, 17.694975], [6.830225, 0.994209, 0.047566], [0.490695, 4.007259, 1.0102], [8.434797, 2.019126, 2.011165], [8.416975, 5.013815, 3.037948], [0.431619, 3.030747, 3.964278], [7.490789, 2.007071, 13.301666], [9.006511, 0.003855, 12.390226], [9.007059, 3.03126, 11.369443], [7.425071, 1.012048, 10.355546], [5.841308, 9.042023, 9.375014], [9.005525, 2.013918, 8.377065], [7.419338, 0.032896, 7.328202], [7.485337, 3.050669, 6.441753], [8.758468, 1.043179, 5.240106], [0.78719, 9.051007, 14.539058], [2.007505, 7.011239, 15.758875], [2.080424, -0.005823, 16.683422], [0.49203, 8.029556, 17.705426], [8.413667, 6.000696, 0.030105], [2.076907, 9.027491, 1.018256], [0.503137, 6.993953, 2.012154], [0.493098, 0.0051, 3.063959], [2.017313, 8.018908, 3.959975], [9.076271, 7.021343, 13.303281], [1.084103, 5.016062, 12.394468], [1.085121, 8.042729, 11.365114], [9.008071, 6.024197, 10.36059], [7.425028, 4.033516, 9.386084], [1.087592, 7.023563, 8.374673], [9.006004, 5.040202, 7.354476], [9.094707, 8.040494, 6.434721], [0.788786, 5.992199, 5.195598]]}}, {"cell": "clean Σ5(210) tilt boundary", "k_mesh": [4, 5, 2], "energy_eV": -873348.3189772194, "stress_GPa": [[3.3706, -0.0, -0.0], [-0.0, 5.5311, -0.2072], [-0.0, -0.2072, -0.4242]], "total_site_moment_bohr_magnetons": 0.0, "start_made_by": "relaxation in the learned potential PET-OMat", "start_angstrom": {"symbols": ["W", "W", "W", "W", "W", "W", "W", "W", "W", "W", "W", "W", "W", "W", "W", "W", "W", "W", "W", "W", "W", "W", "W", "W", "W", "W", "W", "W", "W", "W", "W", "W", "W", "W", "W", "W", "W", "W", "W", "W", "W", "W", "W", "W", "W", "W", "W", "W", "W", "W", "W", "W", "W", "W", "W", "W", "W", "W", "W", "W", "W", "W", "W", "W", "W", "W", "W", "W", "W", "W", "W", "W", "W", "W", "W", "W", "W", "W", "W", "W", "W", "W", "W", "W"], "cell": [[9.5064, 0.0, 0.0], [0.0, 7.085652, -0.0], [0.0, 3.306638, 20.520443]], "positions": [[3.970209, 3.600212, 15.519647], [0.779628, 8.123897, 16.835357], [2.358479, 5.814654, 17.08991], [0.761426, 3.705088, 18.057112], [2.355851, 8.637612, 18.879548], [0.770476, 6.485884, 19.421484], [2.352271, 4.395196, 20.117152], [0.767871, 5.997324, 0.43363], [2.354876, 3.906635, 1.129298], [0.771451, 1.754907, 1.671234], [2.345826, 6.687431, 2.49367], [0.774079, 4.577866, 3.460872], [2.364028, 2.268622, 3.715425], [8.723409, 6.792307, 5.031135], [2.373225, 8.440734, 14.781387], [0.788469, 6.260238, 14.281491], [2.377151, 4.167662, 13.43645], [0.790632, 9.103131, 12.713477], [2.374877, 6.957608, 12.073892], [0.790309, 4.85036, 11.343354], [2.374733, 2.725587, 10.60598], [0.790333, 7.666932, 9.944802], [2.374709, 5.542159, 9.207428], [0.790477, 3.434911, 8.47689], [2.375032, 1.289388, 7.837305], [0.792751, 6.224857, 7.114332], [2.372869, 4.132281, 6.269291], [0.788825, 1.951785, 5.769395], [7.139009, 3.600212, 15.519647], [3.948428, 8.123897, 16.835357], [5.527279, 5.814654, 17.08991], [3.930226, 3.705088, 18.057112], [5.524651, 8.637612, 18.879548], [3.939276, 6.485884, 19.421484], [5.521071, 4.395196, 20.117152], [3.936671, 5.997324, 0.43363], [5.523676, 3.906635, 1.129298], [3.940251, 1.754907, 1.671234], [5.514626, 6.687431, 2.49367], [3.942879, 4.577866, 3.460872], [5.532828, 2.268622, 3.715425], [2.385809, 6.792307, 5.031135], [5.542025, 8.440734, 14.781387], [3.957269, 6.260238, 14.281491], [5.545951, 4.167662, 13.43645], [3.959432, 9.103131, 12.713477], [5.543677, 6.957608, 12.073892], [3.959109, 4.85036, 11.343354], [5.543533, 2.725587, 10.60598], [3.959133, 7.666932, 9.944802], [5.543509, 5.542159, 9.207428], [3.959277, 3.434911, 8.47689], [5.543832, 1.289388, 7.837305], [3.961551, 6.224857, 7.114332], [5.541669, 4.132281, 6.269291], [3.957625, 1.951785, 5.769395], [0.801409, 3.600212, 15.519647], [7.117228, 8.123897, 16.835357], [8.696079, 5.814654, 17.08991], [7.099026, 3.705088, 18.057112], [8.693451, 8.637612, 18.879548], [7.108076, 6.485884, 19.421484], [8.689871, 4.395196, 20.117152], [7.105471, 5.997324, 0.43363], [8.692476, 3.906635, 1.129298], [7.109051, 1.754907, 1.671234], [8.683426, 6.687431, 2.49367], [7.111679, 4.577866, 3.460872], [8.701628, 2.268622, 3.715425], [5.554609, 6.792307, 5.031135], [8.710825, 8.440734, 14.781387], [7.126069, 6.260238, 14.281491], [8.714751, 4.167662, 13.43645], [7.128232, 9.103131, 12.713477], [8.712477, 6.957608, 12.073892], [7.127909, 4.85036, 11.343354], [8.712333, 2.725587, 10.60598], [7.127933, 7.666932, 9.944802], [8.712309, 5.542159, 9.207428], [7.128077, 3.434911, 8.47689], [8.712632, 1.289388, 7.837305], [7.130351, 6.224857, 7.114332], [8.710469, 4.132281, 6.269291], [7.126425, 1.951785, 5.769395]]}, "relaxed_by_dft_angstrom": {"symbols": ["W", "W", "W", "W", "W", "W", "W", "W", "W", "W", "W", "W", "W", "W", "W", "W", "W", "W", "W", "W", "W", "W", "W", "W", "W", "W", "W", "W", "W", "W", "W", "W", "W", "W", "W", "W", "W", "W", "W", "W", "W", "W", "W", "W", "W", "W", "W", "W", "W", "W", "W", "W", "W", "W", "W", "W", "W", "W", "W", "W", "W", "W", "W", "W", "W", "W", "W", "W", "W", "W", "W", "W", "W", "W", "W", "W", "W", "W", "W", "W", "W", "W", "W", "W"], "cell": [[9.5064, 0.0, 0.0], [0.0, 7.085652, 0.0], [0.0, 3.306638, 20.520443]], "positions": [[3.996915, 3.588903, 15.539296], [0.775267, 8.171619, 16.817255], [2.34788, 5.810677, 17.122332], [0.736823, 3.701571, 18.064305], [2.341086, 8.6205, 18.886133], [0.757346, 6.487982, 19.422564], [2.335511, 4.38627, 20.125752], [0.751111, 6.006249, 0.42503], [2.341746, 3.904537, 1.128218], [0.756686, 1.772019, 1.664649], [2.321223, 6.690948, 2.486477], [0.76348, 4.581842, 3.42845], [2.359667, 2.2209, 3.733527], [8.750115, 6.803617, 5.011486], [2.380183, 8.383916, 14.762069], [0.794782, 6.221426, 14.262288], [2.389247, 4.145923, 13.441897], [0.799712, 9.100869, 12.711982], [2.382005, 6.95183, 12.055969], [0.797826, 4.84338, 11.342468], [2.383155, 2.723658, 10.603787], [0.798755, 7.668861, 9.946995], [2.382226, 5.549139, 9.208314], [0.797605, 3.440689, 8.494813], [2.384112, 1.29165, 7.8388], [0.804847, 6.246596, 7.108885], [2.379182, 4.171093, 6.288494], [0.795783, 2.008603, 5.788713], [7.165715, 3.588903, 15.539296], [3.944067, 8.171619, 16.817255], [5.51668, 5.810677, 17.122332], [3.905623, 3.701571, 18.064305], [5.509886, 8.6205, 18.886133], [3.926146, 6.487982, 19.422564], [5.504311, 4.38627, 20.125752], [3.919911, 6.006249, 0.42503], [5.510546, 3.904537, 1.128218], [3.925486, 1.772019, 1.664649], [5.490023, 6.690948, 2.486477], [3.93228, 4.581842, 3.42845], [5.528467, 2.2209, 3.733527], [2.412515, 6.803617, 5.011486], [5.548983, 8.383916, 14.762069], [3.963582, 6.221426, 14.262288], [5.558047, 4.145923, 13.441897], [3.968512, 9.100869, 12.711982], [5.550805, 6.95183, 12.055969], [3.966626, 4.84338, 11.342468], [5.551955, 2.723658, 10.603787], [3.967555, 7.668861, 9.946995], [5.551026, 5.549139, 9.208314], [3.966405, 3.440689, 8.494813], [5.552912, 1.29165, 7.8388], [3.973647, 6.246596, 7.108885], [5.547982, 4.171093, 6.288494], [3.964583, 2.008603, 5.788713], [0.828115, 3.588903, 15.539296], [7.112867, 8.171619, 16.817255], [8.68548, 5.810677, 17.122332], [7.074423, 3.701571, 18.064305], [8.678686, 8.6205, 18.886133], [7.094946, 6.487982, 19.422564], [8.673111, 4.38627, 20.125752], [7.088711, 6.006249, 0.42503], [8.679346, 3.904537, 1.128218], [7.094286, 1.772019, 1.664649], [8.658823, 6.690948, 2.486477], [7.10108, 4.581842, 3.42845], [8.697267, 2.2209, 3.733527], [5.581315, 6.803617, 5.011486], [8.717783, 8.383916, 14.762069], [7.132382, 6.221426, 14.262288], [8.726847, 4.145923, 13.441897], [7.137312, 9.100869, 12.711982], [8.719605, 6.95183, 12.055969], [7.135426, 4.84338, 11.342468], [8.720755, 2.723658, 10.603787], [7.136355, 7.668861, 9.946995], [8.719826, 5.549139, 9.208314], [7.135205, 3.440689, 8.494813], [8.721712, 1.29165, 7.8388], [7.142447, 6.246596, 7.108885], [8.716782, 4.171093, 6.288494], [7.133383, 2.008603, 5.788713]]}}, {"cell": "Σ5(210) tilt boundary with one Hf", "site": "in place of one W, 0.2 Å from site 7, 14 neighbours at 2.79–3.36 Å and the next at 4.01", "energy_from_the_grain_eV": -0.674, "k_mesh": [4, 5, 2], "energy_eV": -878684.8776131046, "stress_GPa": [[3.0114, -0.1832, 0.0503], [-0.1832, 4.3781, -0.3534], [0.0503, -0.3534, -1.4496]], "total_site_moment_bohr_magnetons": 0.0, "start_made_by": "relaxation in the learned potential PET-OMat", "start_angstrom": {"symbols": ["W", "W", "W", "W", "W", "W", "W", "W", "W", "W", "W", "W", "W", "W", "W", "W", "W", "W", "W", "W", "W", "W", "W", "W", "W", "W", "Hf", "W", "W", "W", "W", "W", "W", "W", "W", "W", "W", "W", "W", "W", "W", "W", "W", "W", "W", "W", "W", "W", "W", "W", "W", "W", "W", "W", "W", "W", "W", "W", "W", "W", "W", "W", "W", "W", "W", "W", "W", "W", "W", "W", "W", "W", "W", "W", "W", "W", "W", "W", "W", "W", "W", "W", "W", "W"], "cell": [[9.5064, 0.0, 0.0], [0.0, 7.085652, 0.0], [0.0, 3.306638, 20.520443]], "positions": [[4.008653, 3.586132, 15.547353], [0.777949, 8.166104, 16.822007], [2.347523, 5.801106, 17.11297], [0.733241, 3.693311, 18.066175], [2.340176, 8.610071, 18.886909], [0.755061, 6.47578, 19.418071], [2.332989, 4.373019, 20.125951], [0.746806, 5.996124, 0.419695], [2.34018, 3.883038, 1.116982], [0.753217, 1.757412, 1.660908], [2.316177, 6.667611, 2.476636], [0.745356, 4.566336, 3.379832], [2.359962, 2.180696, 3.742031], [8.772058, 6.792044, 5.021793], [2.384903, 8.390908, 14.771368], [0.799384, 6.230967, 14.274511], [2.395333, 4.159732, 13.464274], [0.805738, 9.111734, 12.727002], [2.386733, 6.960797, 12.06689], [0.803754, 4.854384, 11.363368], [2.388081, 2.734613, 10.624983], [0.804757, 7.67925, 9.970821], [2.386881, 5.558085, 9.211302], [0.784799, 3.444836, 8.525781], [2.389129, 1.329184, 7.844653], [0.786104, 6.288816, 7.148783], [2.379523, 4.221705, 6.169111], [0.767956, 1.983657, 5.783406], [7.176087, 3.588344, 15.548265], [3.945799, 8.165658, 16.821923], [5.516362, 5.803774, 17.115138], [3.901288, 3.693247, 18.066138], [5.509055, 8.612535, 18.886293], [3.924464, 6.475733, 19.417814], [5.502107, 4.376364, 20.125108], [3.918918, 5.996455, 0.419502], [5.509418, 3.894345, 1.119123], [3.925031, 1.758163, 1.660728], [5.487079, 6.688668, 2.487707], [3.948053, 4.569227, 3.37898], [5.535483, 2.231786, 3.72868], [2.421904, 6.852396, 5.00828], [5.554056, 8.390935, 14.772436], [3.968967, 6.231179, 14.274332], [5.564016, 4.156684, 13.459504], [3.972706, 9.111759, 12.726938], [5.554902, 6.961976, 12.071942], [3.970242, 4.854251, 11.363077], [5.555382, 2.732497, 10.618898], [3.971072, 7.679203, 9.970274], [5.560849, 5.55795, 9.235279], [3.987937, 3.444736, 8.525223], [5.562061, 1.291486, 7.856749], [4.001978, 6.286712, 7.146482], [5.55976, 4.166798, 6.325217], [3.999939, 1.985755, 5.784362], [0.834235, 3.586481, 15.547245], [7.114918, 8.167722, 16.822131], [8.685231, 5.804228, 17.116543], [7.070419, 3.693919, 18.066609], [8.677681, 8.612571, 18.88631], [7.09293, 6.477908, 19.4186], [8.670419, 4.376253, 20.12532], [7.086338, 5.997637, 0.425256], [8.67712, 3.894082, 1.11939], [7.092193, 1.763573, 1.66199], [8.651668, 6.687743, 2.487999], [7.099527, 4.582171, 3.424285], [8.690701, 2.229887, 3.728513], [5.579522, 6.794832, 5.022109], [8.72222, 8.390626, 14.772486], [7.137375, 6.228942, 14.275915], [8.732998, 4.156354, 13.458573], [7.142281, 9.108477, 12.728642], [8.724801, 6.961851, 12.072003], [7.140072, 4.85156, 11.362287], [8.72724, 2.732189, 10.618796], [7.141007, 7.676291, 9.965805], [8.719014, 5.557758, 9.235902], [7.139638, 3.448442, 8.514986], [8.722385, 1.291087, 7.85649], [7.147811, 6.254651, 7.124568], [8.711263, 4.166756, 6.324186], [7.137176, 2.001411, 5.793796]]}, "relaxed_by_dft_angstrom": {"symbols": ["W", "W", "W", "W", "W", "W", "W", "W", "W", "W", "W", "W", "W", "W", "W", "W", "W", "W", "W", "W", "W", "W", "W", "W", "W", "W", "Hf", "W", "W", "W", "W", "W", "W", "W", "W", "W", "W", "W", "W", "W", "W", "W", "W", "W", "W", "W", "W", "W", "W", "W", "W", "W", "W", "W", "W", "W", "W", "W", "W", "W", "W", "W", "W", "W", "W", "W", "W", "W", "W", "W", "W", "W", "W", "W", "W", "W", "W", "W", "W", "W", "W", "W", "W", "W"], "cell": [[9.5064, 0.0, 0.0], [0.0, 7.085652, 0.0], [0.0, 3.306638, 20.520443]], "positions": [[4.142908, 3.596993, 15.566402], [0.74565, 8.158582, 16.821542], [2.289889, 5.822844, 17.116266], [0.581819, 3.694023, 18.066979], [2.248108, 8.618153, 18.877949], [0.665352, 6.478888, 19.423985], [2.224229, 4.376566, 20.123667], [0.639319, 5.993969, 0.41725], [2.251517, 3.881111, 1.105257], [0.665485, 1.74739, 1.66572], [2.176137, 6.670845, 2.464842], [0.674801, 4.550214, 3.361265], [2.340265, 2.211897, 3.743762], [8.950511, 6.710948, 5.009454], [2.424691, 8.395971, 14.768854], [0.83896, 6.221909, 14.279608], [2.468695, 4.155622, 13.455894], [0.864576, 9.113714, 12.729417], [2.441064, 6.962725, 12.072753], [0.856896, 4.856296, 11.365946], [2.445832, 2.739697, 10.625148], [0.862894, 7.687109, 9.979396], [2.445319, 5.560624, 9.216979], [0.841359, 3.449286, 8.521846], [2.449027, 1.338419, 7.847088], [0.858241, 6.319895, 7.187041], [2.393626, 4.237007, 6.14547], [0.810979, 1.947542, 5.774794], [7.314724, 3.601486, 15.567535], [3.917727, 8.161598, 16.821952], [5.459114, 5.820012, 17.119507], [3.752854, 3.695638, 18.064666], [5.418996, 8.619696, 18.881407], [3.834789, 6.480149, 19.421445], [5.392844, 4.381604, 20.124487], [3.810299, 5.997685, 0.413959], [5.419609, 3.893406, 1.113766], [3.836065, 1.754671, 1.663664], [5.340923, 6.698344, 2.485337], [3.884715, 4.569235, 3.358702], [5.519352, 2.241672, 3.733252], [2.573008, 6.853957, 4.983338], [5.593959, 8.39885, 14.769253], [4.007912, 6.223928, 14.279303], [5.637318, 4.151787, 13.45294], [4.031168, 9.113315, 12.727648], [5.608425, 6.961542, 12.075196], [4.024676, 4.856547, 11.36445], [5.613648, 2.734026, 10.619701], [4.028992, 7.684465, 9.974035], [5.614259, 5.558429, 9.235049], [4.037259, 3.44664, 8.52213], [5.620533, 1.292109, 7.857595], [4.071356, 6.298686, 7.157098], [5.586301, 4.167382, 6.317156], [4.039506, 1.969874, 5.781063], [0.980032, 3.594449, 15.568771], [7.086314, 8.160404, 16.821351], [8.626768, 5.818308, 17.118541], [6.92162, 3.694461, 18.067093], [8.584401, 8.617639, 18.88288], [7.003595, 6.480519, 19.426177], [8.562352, 4.379317, 20.125366], [6.978395, 5.9969, 0.429414], [8.586907, 3.890252, 1.115386], [7.003073, 1.76061, 1.668011], [8.506123, 6.684985, 2.4942], [7.027861, 4.564047, 3.427257], [8.669053, 2.215657, 3.733185], [5.742153, 6.75425, 5.011391], [8.76159, 8.398899, 14.76952], [7.176354, 6.221821, 14.278195], [8.805834, 4.152116, 13.45348], [7.201149, 9.110742, 12.727828], [8.77853, 6.9614, 12.077176], [7.193247, 4.854584, 11.361599], [8.784137, 2.733887, 10.621064], [7.198352, 7.678007, 9.96874], [8.772118, 5.558133, 9.241833], [7.191268, 3.450473, 8.511999], [8.781121, 1.295503, 7.859499], [7.224281, 6.255751, 7.124826], [8.75111, 4.165112, 6.31546], [7.179305, 1.978271, 5.794244]]}}, {"cell": "Σ5(210) tilt boundary with one Hf", "site": "in place of one W, 0.2 Å from site 1, 12 neighbours at 2.60–3.36 Å and the next at 3.66", "energy_from_the_grain_eV": -0.583, "k_mesh": [4, 5, 2], "energy_eV": -878684.7762172823, "stress_GPa": [[3.0536, -0.0305, -0.214], [-0.0305, 4.2923, -0.7012], [-0.214, -0.7012, -1.8407]], "total_site_moment_bohr_magnetons": 0.0, "start_made_by": "relaxation in the learned potential PET-OMat", "start_angstrom": {"symbols": ["W", "W", "W", "W", "W", "W", "W", "W", "W", "W", "W", "W", "W", "W", "W", "W", "W", "W", "W", "W", "W", "W", "W", "W", "W", "W", "W", "W", "Hf", "W", "W", "W", "W", "W", "W", "W", "W", "W", "W", "W", "W", "W", "W", "W", "W", "W", "W", "W", "W", "W", "W", "W", "W", "W", "W", "W", "W", "W", "W", "W", "W", "W", "W", "W", "W", "W", "W", "W", "W", "W", "W", "W", "W", "W", "W", "W", "W", "W", "W", "W", "W", "W", "W", "W"], "cell": [[9.5064, 0.0, 0.0], [0.0, 7.085652, 0.0], [0.0, 3.306638, 20.520443]], "positions": [[3.936718, 3.589615, 15.518246], [0.767187, 8.218003, 16.817116], [2.345045, 5.828785, 17.118909], [0.696056, 3.73692, 18.062571], [2.332751, 8.65524, 18.886773], [0.749842, 6.524477, 19.436258], [2.325173, 4.417813, 20.131362], [0.740848, 6.037577, 0.431339], [2.332838, 3.937334, 1.139767], [0.755974, 1.805086, 1.682682], [2.305964, 6.721658, 2.488112], [0.759161, 4.615197, 3.450773], [2.357272, 2.250815, 3.744514], [8.756264, 6.8159, 5.017439], [2.389072, 8.33775, 14.750131], [0.794567, 6.193681, 14.264615], [2.402486, 4.113549, 13.399584], [0.813656, 9.069706, 12.698194], [2.391736, 6.922186, 12.045845], [0.804125, 4.818303, 11.33233], [2.393024, 2.695538, 10.590228], [0.80851, 7.642023, 9.935286], [2.39075, 5.528009, 9.192647], [0.805821, 3.420444, 8.492059], [2.391822, 1.271791, 7.833567], [0.813951, 6.225597, 7.095488], [2.385032, 4.159969, 6.291064], [0.800864, 1.99676, 5.791678], [7.218334, 3.58232, 15.650039], [3.949907, 8.209503, 16.817328], [5.499637, 5.826569, 17.202143], [3.913995, 3.732332, 18.055826], [5.504411, 8.645907, 18.898235], [3.913873, 6.521648, 19.435944], [5.484307, 4.418409, 20.169963], [3.907071, 6.036826, 0.432231], [5.496854, 3.936506, 1.154575], [3.908515, 1.80438, 1.683688], [5.465819, 6.722981, 2.497274], [3.923802, 4.614597, 3.449443], [5.521691, 2.251871, 3.748132], [2.424939, 6.815916, 5.010132], [5.548094, 8.34112, 14.748414], [3.97957, 6.199289, 14.260878], [5.556931, 4.12529, 13.418163], [3.976951, 9.070874, 12.698403], [5.56103, 6.931754, 12.032013], [3.980206, 4.818505, 11.333544], [5.56213, 2.697537, 10.59222], [3.975457, 7.642282, 9.935505], [5.55992, 5.5273, 9.197397], [3.974426, 3.420529, 8.492401], [5.560066, 1.272335, 7.833652], [3.981465, 6.226029, 7.096316], [5.553266, 4.160226, 6.292251], [3.968347, 1.997252, 5.791962], [0.938394, 3.59624, 15.531384], [7.107019, 8.078445, 16.819692], [8.697028, 5.83876, 17.211985], [7.058186, 3.736889, 18.240083], [8.663086, 8.650143, 18.895028], [7.084808, 6.535631, 19.489549], [8.670949, 4.419483, 20.170902], [7.077262, 6.028345, 0.465332], [8.674864, 3.937629, 1.154091], [7.08599, 1.799796, 1.698927], [8.652798, 6.722785, 2.49768], [7.09486, 4.611006, 3.468581], [8.700048, 2.251633, 3.748028], [5.596623, 6.815377, 5.016672], [8.740645, 8.326092, 14.743569], [7.139598, 6.198239, 14.192409], [8.757681, 4.121075, 13.412904], [7.148249, 9.089118, 12.712737], [8.728223, 6.929481, 12.029552], [7.144183, 4.816736, 11.319472], [8.729954, 2.696995, 10.591002], [7.145074, 7.648038, 9.938028], [8.72784, 5.526776, 9.196833], [7.143295, 3.419191, 8.488688], [8.729899, 1.271929, 7.833275], [7.150632, 6.227271, 7.100176], [8.723096, 4.15991, 6.292137], [7.137685, 1.99863, 5.789346]]}, "relaxed_by_dft_angstrom": {"symbols": ["W", "W", "W", "W", "W", "W", "W", "W", "W", "W", "W", "W", "W", "W", "W", "W", "W", "W", "W", "W", "W", "W", "W", "W", "W", "W", "W", "W", "Hf", "W", "W", "W", "W", "W", "W", "W", "W", "W", "W", "W", "W", "W", "W", "W", "W", "W", "W", "W", "W", "W", "W", "W", "W", "W", "W", "W", "W", "W", "W", "W", "W", "W", "W", "W", "W", "W", "W", "W", "W", "W", "W", "W", "W", "W", "W", "W", "W", "W", "W", "W", "W", "W", "W", "W"], "cell": [[9.5064, 0.0, 0.0], [0.0, 7.085652, 0.0], [0.0, 3.306638, 20.520443]], "positions": [[4.015708, 3.577529, 15.508738], [0.737664, 8.196408, 16.814039], [2.299875, 5.853768, 17.134378], [0.600353, 3.74932, 18.079093], [2.258446, 8.676108, 18.879556], [0.671323, 6.542064, 19.445973], [2.239006, 4.433596, 20.14213], [0.64792, 6.044108, 0.430255], [2.256876, 3.951783, 1.137887], [0.675864, 1.805414, 1.68506], [2.170864, 6.726601, 2.497549], [0.714088, 4.60348, 3.449768], [2.336696, 2.254892, 3.742374], [8.914569, 6.802328, 4.997466], [2.412531, 8.341886, 14.743898], [0.825787, 6.175917, 14.270197], [2.450598, 4.104742, 13.384012], [0.857056, 9.064019, 12.697933], [2.434535, 6.92214, 12.04263], [0.846806, 4.815485, 11.333454], [2.440806, 2.692851, 10.584169], [0.856706, 7.640951, 9.934917], [2.436511, 5.526468, 9.192492], [0.852436, 3.422153, 8.49007], [2.446489, 1.26984, 7.831951], [0.883259, 6.229413, 7.103659], [2.423187, 4.161635, 6.286258], [0.843089, 1.990985, 5.796004], [7.345994, 3.556048, 15.682673], [3.926158, 8.204094, 16.809422], [5.448622, 5.828159, 17.199521], [3.800107, 3.743098, 18.044114], [5.432641, 8.665231, 18.891698], [3.841877, 6.537019, 19.433721], [5.402135, 4.432536, 20.168607], [3.81418, 6.043014, 0.432151], [5.420173, 3.948247, 1.151898], [3.830235, 1.809906, 1.683565], [5.329386, 6.733075, 2.499038], [3.878694, 4.604129, 3.458171], [5.496515, 2.260214, 3.748666], [2.552796, 6.801564, 4.997607], [5.573889, 8.351502, 14.746719], [4.000829, 6.194801, 14.248873], [5.613338, 4.115453, 13.412745], [4.018392, 9.069447, 12.694072], [5.60345, 6.92826, 12.036765], [4.027109, 4.816494, 11.331411], [5.610436, 2.695404, 10.589217], [4.024447, 7.641379, 9.932088], [5.606619, 5.526122, 9.196344], [4.022592, 3.421908, 8.487898], [5.615031, 1.272059, 7.830932], [4.052413, 6.227288, 7.095747], [5.594506, 4.16307, 6.284776], [4.008529, 1.986982, 5.794898], [1.041391, 3.59434, 15.568281], [7.069706, 8.015967, 16.817508], [8.654452, 5.868248, 17.222871], [6.950595, 3.74229, 18.249171], [8.578776, 8.67579, 18.877628], [7.01033, 6.54352, 19.502303], [8.582701, 4.431108, 20.173021], [6.985358, 6.029746, 0.471555], [8.598672, 3.947167, 1.14754], [7.006336, 1.80306, 1.708285], [8.50971, 6.724312, 2.507153], [7.05079, 4.591881, 3.496016], [8.679702, 2.256801, 3.746894], [5.729905, 6.80988, 4.996731], [8.766832, 8.313312, 14.735912], [7.177868, 6.188406, 14.204138], [8.804159, 4.10497, 13.409389], [7.189511, 9.080278, 12.708522], [8.769549, 6.921858, 12.02997], [7.188333, 4.81446, 11.318824], [8.776797, 2.694584, 10.588129], [7.193321, 7.645039, 9.934135], [8.773608, 5.52537, 9.195775], [7.190281, 3.420267, 8.483885], [8.784841, 1.272189, 7.830548], [7.220715, 6.230509, 7.097503], [8.761093, 4.164497, 6.283769], [7.180025, 1.98922, 5.790009]]}}, {"cell": "Σ5(210) tilt boundary with one Hf", "site": "in place of one W, 0.2 Å from site 10, with like sites only 2.83 Å apart, 14 neighbours at 2.77–3.37 Å and the next at 4.33", "energy_from_the_grain_eV": -0.569, "k_mesh": [4, 5, 2], "energy_eV": -878684.7671025759, "stress_GPa": [[2.6616, -0.0268, -0.174], [-0.0268, 3.8123, 0.8313], [-0.174, 0.8313, -1.6856]], "total_site_moment_bohr_magnetons": 0.0, "start_made_by": "relaxation in the learned potential PET-OMat", "start_angstrom": {"symbols": ["W", "W", "W", "W", "W", "Hf", "W", "W", "W", "W", "W", "W", "W", "W", "W", "W", "W", "W", "W", "W", "W", "W", "W", "W", "W", "W", "W", "W", "W", "W", "W", "W", "W", "W", "W", "W", "W", "W", "W", "W", "W", "W", "W", "W", "W", "W", "W", "W", "W", "W", "W", "W", "W", "W", "W", "W", "W", "W", "W", "W", "W", "W", "W", "W", "W", "W", "W", "W", "W", "W", "W", "W", "W", "W", "W", "W", "W", "W", "W", "W", "W", "W", "W", "W"], "cell": [[9.5064, 0.0, 0.0], [0.0, 7.085652, 0.0], [0.0, 3.306638, 20.520443]], "positions": [[4.007219, 3.575466, 15.567922], [0.780646, 8.157504, 16.8337], [2.396132, 5.677318, 16.507966], [0.760332, 3.613681, 18.119228], [2.382737, 8.577938, 18.89618], [0.77185, 6.360029, 19.275046], [2.378813, 4.28558, 20.192872], [0.768206, 5.916239, 0.452223], [2.369727, 3.859576, 1.173224], [0.770217, 1.730574, 1.679898], [2.343859, 6.651602, 2.521959], [0.774391, 4.55009, 3.470281], [2.363928, 2.189727, 3.762092], [8.739152, 6.806484, 5.035514], [2.380379, 8.454481, 14.775454], [0.79135, 6.308306, 14.227589], [2.387235, 4.219283, 13.482131], [0.794125, 9.17181, 12.730186], [2.378803, 7.022631, 12.053982], [0.792555, 4.903736, 11.367766], [2.377011, 2.784986, 10.621536], [0.793464, 7.727344, 9.957272], [2.376049, 5.596872, 9.227163], [0.792169, 3.487617, 8.511101], [2.378455, 1.333211, 7.859322], [0.797147, 6.28405, 7.135093], [2.375339, 4.199367, 6.299725], [0.792003, 2.034029, 5.816288], [7.122749, 3.575466, 15.567922], [3.942843, 8.076963, 16.832003], [5.527591, 5.737819, 17.221504], [3.916871, 3.640625, 18.109079], [5.523417, 8.568474, 18.897995], [3.941451, 6.426604, 19.459864], [5.521406, 4.325636, 20.159756], [3.94321, 5.955071, 0.449926], [5.52505, 3.853487, 1.158132], [3.945229, 1.724441, 1.703631], [5.513532, 6.651103, 2.514831], [3.941811, 4.554407, 3.453681], [5.533846, 2.204664, 3.764576], [2.390816, 6.806484, 5.035514], [5.545203, 8.434086, 14.783044], [3.966876, 6.291046, 14.231311], [5.550347, 4.211291, 13.462047], [3.963157, 9.165363, 12.722261], [5.545369, 7.018019, 12.052314], [3.959097, 4.900035, 11.356058], [5.546664, 2.783918, 10.619263], [3.962701, 7.724599, 9.956276], [5.545755, 5.595436, 9.224946], [3.960365, 3.486541, 8.509326], [5.547325, 1.332817, 7.859005], [3.96575, 6.283041, 7.129751], [5.54455, 4.201279, 6.302168], [3.959764, 2.033743, 5.815324], [0.811784, 3.584353, 15.574479], [7.124849, 8.076963, 16.832003], [8.65905, 5.677318, 16.507966], [7.110193, 3.640625, 18.109079], [8.664097, 8.577938, 18.89618], [7.108649, 6.426604, 19.459864], [8.663999, 4.28558, 20.192872], [7.099603, 5.955071, 0.449926], [8.680374, 3.859576, 1.173224], [7.101605, 1.724441, 1.703631], [8.683205, 6.651602, 2.521959], [7.113371, 4.554407, 3.453681], [8.703764, 2.189727, 3.762092], [5.564984, 6.810123, 5.033904], [8.710027, 8.454481, 14.775454], [7.122224, 6.291046, 14.231311], [8.713459, 4.219283, 13.482131], [7.131493, 9.165363, 12.722261], [8.711935, 7.022631, 12.053982], [7.132413, 4.900035, 11.356058], [8.716317, 2.784986, 10.621536], [7.130627, 7.724599, 9.956276], [8.715461, 5.596872, 9.227163], [7.130373, 3.486541, 8.509326], [8.716195, 1.333211, 7.859322], [7.134944, 6.283041, 7.129751], [8.713761, 4.199367, 6.299725], [7.130642, 2.033743, 5.815324]]}, "relaxed_by_dft_angstrom": {"symbols": ["W", "W", "W", "W", "W", "Hf", "W", "W", "W", "W", "W", "W", "W", "W", "W", "W", "W", "W", "W", "W", "W", "W", "W", "W", "W", "W", "W", "W", "W", "W", "W", "W", "W", "W", "W", "W", "W", "W", "W", "W", "W", "W", "W", "W", "W", "W", "W", "W", "W", "W", "W", "W", "W", "W", "W", "W", "W", "W", "W", "W", "W", "W", "W", "W", "W", "W", "W", "W", "W", "W", "W", "W", "W", "W", "W", "W", "W", "W", "W", "W", "W", "W", "W", "W"], "cell": [[9.5064, 0.0, 0.0], [0.0, 7.085652, 0.0], [0.0, 3.306638, 20.520443]], "positions": [[3.983402, 3.572299, 15.551839], [0.77907, 8.13754, 16.857965], [2.415039, 5.653379, 16.434172], [0.746206, 3.594302, 18.090224], [2.376826, 8.56659, 18.893853], [0.765872, 6.33965, 19.286932], [2.371021, 4.272567, 20.185972], [0.755307, 5.909231, 0.448818], [2.351658, 3.846235, 1.176675], [0.758677, 1.716026, 1.676964], [2.318661, 6.634947, 2.530296], [0.765044, 4.538103, 3.459381], [2.360372, 2.179645, 3.766771], [8.78062, 6.804543, 5.036961], [2.381511, 8.496098, 14.781854], [0.793909, 6.347158, 14.239956], [2.383224, 4.228975, 13.457655], [0.797107, 9.175159, 12.730397], [2.383919, 7.032719, 12.058661], [0.798881, 4.919008, 11.361781], [2.382933, 2.792613, 10.620315], [0.800157, 7.736856, 9.958448], [2.384385, 5.606452, 9.224839], [0.799732, 3.498233, 8.512772], [2.387214, 1.342051, 7.862815], [0.810773, 6.292745, 7.142724], [2.381407, 4.20434, 6.304313], [0.799171, 2.045242, 5.817815], [7.139969, 3.570105, 15.55042], [3.954362, 8.07043, 16.854211], [5.526251, 5.716579, 17.241716], [3.928072, 3.623856, 18.114535], [5.515837, 8.550973, 18.911317], [3.931228, 6.410003, 19.471951], [5.509415, 4.314611, 20.167238], [3.928113, 5.939153, 0.460675], [5.513021, 3.837059, 1.16749], [3.929862, 1.704355, 1.712368], [5.487542, 6.633554, 2.5133], [3.928329, 4.534402, 3.453075], [5.528769, 2.199418, 3.766858], [2.404191, 6.805036, 5.037774], [5.547516, 8.469504, 14.792682], [3.963325, 6.327815, 14.238588], [5.55191, 4.233767, 13.473099], [3.966102, 9.171553, 12.721954], [5.550777, 7.027321, 12.062974], [3.967615, 4.914058, 11.355312], [5.552099, 2.795237, 10.624268], [3.970341, 7.733761, 9.95668], [5.552152, 5.605773, 9.218581], [3.969399, 3.496631, 8.506495], [5.556095, 1.342332, 7.860928], [3.980249, 6.292933, 7.129357], [5.551214, 4.211316, 6.299721], [3.965516, 2.043047, 5.814504], [0.807187, 3.580318, 15.540254], [7.110105, 8.057026, 16.854938], [8.661676, 5.652551, 16.437562], [7.077968, 3.617735, 18.117707], [8.65552, 8.563998, 18.894469], [7.102224, 6.406136, 19.471152], [8.648167, 4.273368, 20.186027], [7.088297, 5.937284, 0.461734], [8.674457, 3.845967, 1.176432], [7.093277, 1.704076, 1.712201], [8.654457, 6.634237, 2.531155], [7.107468, 4.53513, 3.455989], [8.701041, 2.179738, 3.76576], [5.599655, 6.821989, 5.025237], [8.71331, 8.494846, 14.782391], [7.132066, 6.325924, 14.238806], [8.719099, 4.229378, 13.457565], [7.1352, 9.170916, 12.721559], [8.71784, 7.033003, 12.057938], [7.136022, 4.913989, 11.355796], [8.721508, 2.79306, 10.620159], [7.136152, 7.733758, 9.956835], [8.720558, 5.606744, 9.224351], [7.136102, 3.496941, 8.506982], [8.724851, 1.342599, 7.862751], [7.148648, 6.293207, 7.131436], [8.72131, 4.204884, 6.303806], [7.139902, 2.045425, 5.81447]]}}], "run_times": ["r²SCAN equation of state in the DFT code (1 atoms): 12 s on 16 vCPUs (Intel Xeon).", "vibrations with the learned potential PET-OMat (128 atoms): 84 s on 16 vCPUs (AMD EPYC).", "search for sites, and vibrations, with the learned potential PET-OMat, 4 runs (84 to 128 atoms): 87 to 164 s each on 16 vCPUs (AMD EPYC, Intel Xeon).", "r²SCAN relaxation, 10 runs (84 to 128 atoms): 60 to 1,141 s each on 16 vCPUs (AMD EPYC, Intel Xeon).", "search for the boundary's structure with the learned potential PET-OMat, 3 runs (84 to 108 atoms): 39 to 58 s each on 16 vCPUs (AMD EPYC, Intel Xeon).", "r²SCAN relaxation, 3 runs (96 atoms): 114 to 273 s each on 60 vCPUs (AMD EPYC)."]}